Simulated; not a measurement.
{"material": "F in Ag at 850 K", "family": "solutes at the grain boundaries of a chip's metals", "design": {"metal": "Ag", "solute": "F", "kelvin": 850}, "subject": "A solute's segregation to high-angle grain boundaries of a metal", "method": "The DFT code: r²SCAN with PAW at 420 eV and Gaussian smearing of 0.2 eV, extrapolated to none, with spin where the host is Ni, and a starting spin on solutes that may keep one. One solute lies in a cube of 108 atoms, or at one of three high-angle boundaries in a periodic bicrystal of 88 to 100. The learned potential PET-OMat (or PET-MAD, for O and F in Ni) picks up to four sites at each, and DFT relaxes them. The boundaries' widths, the harmonic vibrations and the thermal expansion come from such a potential. White and Coghlan's isotherm combines the sites. Each energy is corrected, from DFT's stress, for the strain that the cell would release if the grain could swell or the boundary widen. The boundary's stiffness is the potential's.", "check_against_measurements": {"summary": "Fourteen pairs, eleven in Cu or Ni and one each in Al, Pt and Nb, were compared with tracer diffusion, Auger spectra, microanalysis and boundary energies (among them Divinski and co-workers' on Ag, Bi, Ge and Ni in Cu), whose methods can differ by 0.3 eV, and by 0.9 for Fe in Cu. The change between two solutes, which was tested only in Cu and Ni, was 0.28 eV off, against 0.46 for predicting no change (in Cu alone, 0.27 against 0.34), with 17 of 18 large changes in the right direction, and our values were on average 0.2 eV too strong, and up to 0.5, or 0.7 for Co in Nb, a metal that isn't offered because one of our boundaries in it is unsound. The measured values were about 0.6 of ours, so the error grows with the strength, and none stronger than −1.1 eV was checked outside Fe. In Fe, which isn't offered, ten pairs did worse than predicting no change (0.55 against 0.35). Six more pairs, whose measurements are probably only bounds, came out 0.2 to 0.7 eV stronger than those, and nothing checks a solute in Ag, the deepest site or the added volume. The clean boundaries' energies, which the reports print, failed a check against hot metals (0.92 J/m² in Cu, against 0.63).", "properties": {"free energy of segregation to the boundaries": {"bar": "missed, with an error in a change of 0.28 eV on the fourteen pairs that we picked after seeing the measurements and before calculating, which is just at the bar and beats the 0.46 of predicting no change, and of 0.47 eV, with 12 of 18 large changes in the right direction, under the rules as first written, where predicting no change gives 0.39", "least_change_taken_as_resolved": "0.55 eV"}}, "failed": {"a clean boundary's energy": "an error in a change of 0.60 in the logarithm, against a bar of 0.30 and 0.50 for predicting no change"}}, "limits": "Three ordered boundaries stand for a polycrystal's. The sites fill independently, so solutes neither attract nor repel one another, beyond their own images 7 to 10 Å away. Whether the solute would dissolve or precipitate isn't tested. A site is set aside if the boundary rebuilds around it and stays so without the solute. In the small cell one grain can slide about 1 Å towards a solute. Such sites are kept, and their number is rough. A solute with no preference comes out near −0.05 eV, since the sites that are counted can make several monolayers. A solute with spin starts from one state in each cell, and no lower one is sought. In test cells of non-magnetic metals, of which only Cu's had a grain boundary, other starts lowered none by more than 0.13 eV, except Co in Au (0.7 eV).", "values": [{"property": "volume that one dissolved atom adds", "value": -2.344, "unit": "Å³"}, {"property": "free energy of segregation to the boundaries", "value": -0.577, "unit": "eV"}, {"property": "segregation energy at the deepest site that was calculated", "value": -0.945, "unit": "eV"}], "free_energy_of_segregation_eV_by_kelvin": {"400": -0.76, "500": -0.729, "600": -0.692, "700": -0.649, "800": -0.601, "900": -0.553}, "report": "Ag is fcc here, with a = 4.105 Å and a bulk modulus of 102 GPa.\nIn the grain, F (in place of one Ag, 12 neighbours at 2.62–3.19 Å and the next at 3.73) changes the volume by -2.34 Å³, or -14% of one Ag atom's. The learned potential PET-OMat relaxed that cell, and r²SCAN's forces on it were too small to ask for a further step.\nAnother site there (interstitial, 6 neighbours at 2.33 Å and the next at 3.56) is 0.28 eV higher.\nThe energy to move one F from the grain to each site, without vibrations, so that a negative one attracts it. The learned potential PET-OMat picked and first relaxed these sites, and r²SCAN in the DFT code relaxed them further wherever its forces asked for that. A site's number names a place in that clean boundary, and is the same for every solute in this metal. Its count can take in other sites that are nearly alike.\n  Σ5(210) tilt, clean 0.58 J/m² at 0 K:\n    -0.94 eV, counted as 5.3 sites/nm² (interstitial, 7 neighbours at 2.42–2.59 Å and the next at 3.10)\n    -0.94 eV, counted as 10.6 sites/nm² (in place of one Ag, 0.6 Å from site 1, with like sites only 2.62 Å apart, 7 neighbours at 2.30–2.99 Å and the next at 3.31)\n    -0.90 eV, counted as 5.3 sites/nm² (interstitial, 5 neighbours at 2.33–2.43 Å and the next at 3.15)\n  Σ9(221) tilt, clean 0.45 J/m² at 0 K:\n    -0.88 eV, counted as 7.9 sites/nm² (interstitial, with like sites only 2.89 Å apart, 8 neighbours at 2.33–2.71 Å and the next at 3.60)\n    -0.61 eV, counted as 4.0 sites/nm² (in place of one Ag, 0.7 Å from site 1, with like sites only 2.90 Å apart, 3 neighbours at 2.33–2.43 Å and the next at 2.77)\n    -0.61 eV, counted as 4.0 sites/nm² (in place of one Ag, 0.4 Å from site 2, with like sites only 2.90 Å apart, 3 neighbours at 2.32–2.48 Å and the next at 2.93)\n  Σ5(100) twist, clean 0.47 J/m² at 0 K:\n    -0.73 eV, counted as 19.0 sites/nm² (interstitial, 6 neighbours at 2.36–2.63 Å and the next at 3.17)\n    -0.69 eV, counted as 19.0 sites/nm² (in place of one Ag, 0.5 Å from site 1, with like sites only 2.71 Å apart, 9 neighbours at 2.37–3.11 Å and the next at 3.54)\n    -0.65 eV, counted as 9.5 sites/nm² (interstitial, 10 neighbours at 2.37–3.23 Å and the next at 4.18)\nTo the three boundaries together, at 850 K and a quarter of a monolayer, the free energy of segregation is -0.58 eV. It would be -0.90 without the vibrations and thermal expansion, which are the learned potential's, on the structures that it relaxed.", "cells": [{"cell": "clean grain", "k_mesh": [3, 3, 3], "energy_eV": -821225.7409683679, "stress_GPa": [[0.1003, -0.0, 0.0], [-0.0, 0.1003, 0.0], [0.0, 0.0, 0.1003]], "total_site_moment_bohr_magnetons": 0.0, "start_made_by": "the ideal lattice", "start_angstrom": {"symbols": ["Ag", "Ag", "Ag", "Ag", "Ag", "Ag", "Ag", "Ag", "Ag", "Ag", "Ag", "Ag", "Ag", "Ag", "Ag", "Ag", "Ag", "Ag", "Ag", "Ag", "Ag", "Ag", "Ag", "Ag", "Ag", "Ag", "Ag", "Ag", "Ag", "Ag", "Ag", "Ag", "Ag", "Ag", "Ag", "Ag", "Ag", "Ag", "Ag", "Ag", "Ag", "Ag", "Ag", "Ag", "Ag", "Ag", "Ag", "Ag", "Ag", "Ag", "Ag", "Ag", "Ag", "Ag", "Ag", "Ag", "Ag", "Ag", "Ag", "Ag", "Ag", "Ag", "Ag", "Ag", "Ag", "Ag", "Ag", "Ag", "Ag", "Ag", "Ag", "Ag", "Ag", "Ag", "Ag", "Ag", "Ag", "Ag", "Ag", "Ag", "Ag", "Ag", "Ag", "Ag", "Ag", "Ag", "Ag", "Ag", "Ag", "Ag", "Ag", "Ag", "Ag", "Ag", "Ag", "Ag", "Ag", "Ag", "Ag", "Ag", "Ag", "Ag", "Ag", "Ag", "Ag", "Ag", "Ag", "Ag"], "cell": [[12.3144, 0.0, 0.0], [0.0, 12.3144, 0.0], [0.0, 0.0, 12.3144]], "positions": [[0.0, 0.0, 0.0], [0.0, 2.0524, 2.0524], [2.0524, 0.0, 2.0524], [2.0524, 2.0524, 0.0], [0.0, 0.0, 4.1048], [0.0, 2.0524, 6.1572], [2.0524, 0.0, 6.1572], [2.0524, 2.0524, 4.1048], [0.0, 0.0, 8.2096], [0.0, 2.0524, 10.262], [2.0524, 0.0, 10.262], [2.0524, 2.0524, 8.2096], [0.0, 4.1048, 0.0], [0.0, 6.1572, 2.0524], [2.0524, 4.1048, 2.0524], [2.0524, 6.1572, 0.0], [0.0, 4.1048, 4.1048], [0.0, 6.1572, 6.1572], [2.0524, 4.1048, 6.1572], [2.0524, 6.1572, 4.1048], [0.0, 4.1048, 8.2096], [0.0, 6.1572, 10.262], [2.0524, 4.1048, 10.262], [2.0524, 6.1572, 8.2096], [0.0, 8.2096, 0.0], [0.0, 10.262, 2.0524], [2.0524, 8.2096, 2.0524], [2.0524, 10.262, 0.0], [0.0, 8.2096, 4.1048], [0.0, 10.262, 6.1572], [2.0524, 8.2096, 6.1572], [2.0524, 10.262, 4.1048], [0.0, 8.2096, 8.2096], [0.0, 10.262, 10.262], [2.0524, 8.2096, 10.262], [2.0524, 10.262, 8.2096], [4.1048, 0.0, 0.0], [4.1048, 2.0524, 2.0524], [6.1572, 0.0, 2.0524], [6.1572, 2.0524, 0.0], [4.1048, 0.0, 4.1048], [4.1048, 2.0524, 6.1572], [6.1572, 0.0, 6.1572], [6.1572, 2.0524, 4.1048], [4.1048, 0.0, 8.2096], [4.1048, 2.0524, 10.262], [6.1572, 0.0, 10.262], [6.1572, 2.0524, 8.2096], [4.1048, 4.1048, 0.0], [4.1048, 6.1572, 2.0524], [6.1572, 4.1048, 2.0524], [6.1572, 6.1572, 0.0], [4.1048, 4.1048, 4.1048], [4.1048, 6.1572, 6.1572], [6.1572, 4.1048, 6.1572], [6.1572, 6.1572, 4.1048], [4.1048, 4.1048, 8.2096], [4.1048, 6.1572, 10.262], [6.1572, 4.1048, 10.262], [6.1572, 6.1572, 8.2096], [4.1048, 8.2096, 0.0], [4.1048, 10.262, 2.0524], [6.1572, 8.2096, 2.0524], [6.1572, 10.262, 0.0], [4.1048, 8.2096, 4.1048], [4.1048, 10.262, 6.1572], [6.1572, 8.2096, 6.1572], [6.1572, 10.262, 4.1048], [4.1048, 8.2096, 8.2096], [4.1048, 10.262, 10.262], [6.1572, 8.2096, 10.262], [6.1572, 10.262, 8.2096], [8.2096, 0.0, 0.0], [8.2096, 2.0524, 2.0524], [10.262, 0.0, 2.0524], [10.262, 2.0524, 0.0], [8.2096, 0.0, 4.1048], [8.2096, 2.0524, 6.1572], [10.262, 0.0, 6.1572], [10.262, 2.0524, 4.1048], [8.2096, 0.0, 8.2096], [8.2096, 2.0524, 10.262], [10.262, 0.0, 10.262], [10.262, 2.0524, 8.2096], [8.2096, 4.1048, 0.0], [8.2096, 6.1572, 2.0524], [10.262, 4.1048, 2.0524], [10.262, 6.1572, 0.0], [8.2096, 4.1048, 4.1048], [8.2096, 6.1572, 6.1572], [10.262, 4.1048, 6.1572], [10.262, 6.1572, 4.1048], [8.2096, 4.1048, 8.2096], [8.2096, 6.1572, 10.262], [10.262, 4.1048, 10.262], [10.262, 6.1572, 8.2096], [8.2096, 8.2096, 0.0], [8.2096, 10.262, 2.0524], [10.262, 8.2096, 2.0524], [10.262, 10.262, 0.0], [8.2096, 8.2096, 4.1048], [8.2096, 10.262, 6.1572], [10.262, 8.2096, 6.1572], [10.262, 10.262, 4.1048], [8.2096, 8.2096, 8.2096], [8.2096, 10.262, 10.262], [10.262, 8.2096, 10.262], [10.262, 10.262, 8.2096]]}, "relaxed_by_dft_angstrom": {"symbols": ["Ag", "Ag", "Ag", "Ag", "Ag", "Ag", "Ag", "Ag", "Ag", "Ag", "Ag", "Ag", "Ag", "Ag", "Ag", "Ag", "Ag", "Ag", "Ag", "Ag", "Ag", "Ag", "Ag", "Ag", "Ag", "Ag", "Ag", "Ag", "Ag", "Ag", "Ag", "Ag", "Ag", "Ag", "Ag", "Ag", "Ag", "Ag", "Ag", "Ag", "Ag", "Ag", "Ag", "Ag", "Ag", "Ag", "Ag", "Ag", "Ag", "Ag", "Ag", "Ag", "Ag", "Ag", "Ag", "Ag", "Ag", "Ag", "Ag", "Ag", "Ag", "Ag", "Ag", "Ag", "Ag", "Ag", "Ag", "Ag", "Ag", "Ag", "Ag", "Ag", "Ag", "Ag", "Ag", "Ag", "Ag", "Ag", "Ag", "Ag", "Ag", "Ag", "Ag", "Ag", "Ag", "Ag", "Ag", "Ag", "Ag", "Ag", "Ag", "Ag", "Ag", "Ag", "Ag", "Ag", "Ag", "Ag", "Ag", "Ag", "Ag", "Ag", "Ag", "Ag", "Ag", "Ag", "Ag", "Ag"], "cell": [[12.3144, 0.0, 0.0], [0.0, 12.3144, 0.0], [0.0, 0.0, 12.3144]], "positions": [[0.0, 0.0, 0.0], [0.0, 2.0524, 2.0524], [2.0524, 0.0, 2.0524], [2.0524, 2.0524, 0.0], [0.0, 0.0, 4.1048], [0.0, 2.0524, 6.1572], [2.0524, 0.0, 6.1572], [2.0524, 2.0524, 4.1048], [0.0, 0.0, 8.2096], [0.0, 2.0524, 10.262], [2.0524, 0.0, 10.262], [2.0524, 2.0524, 8.2096], [0.0, 4.1048, 0.0], [0.0, 6.1572, 2.0524], [2.0524, 4.1048, 2.0524], [2.0524, 6.1572, 0.0], [0.0, 4.1048, 4.1048], [0.0, 6.1572, 6.1572], [2.0524, 4.1048, 6.1572], [2.0524, 6.1572, 4.1048], [0.0, 4.1048, 8.2096], [0.0, 6.1572, 10.262], [2.0524, 4.1048, 10.262], [2.0524, 6.1572, 8.2096], [0.0, 8.2096, 0.0], [0.0, 10.262, 2.0524], [2.0524, 8.2096, 2.0524], [2.0524, 10.262, 0.0], [0.0, 8.2096, 4.1048], [0.0, 10.262, 6.1572], [2.0524, 8.2096, 6.1572], [2.0524, 10.262, 4.1048], [0.0, 8.2096, 8.2096], [0.0, 10.262, 10.262], [2.0524, 8.2096, 10.262], [2.0524, 10.262, 8.2096], [4.1048, 0.0, 0.0], [4.1048, 2.0524, 2.0524], [6.1572, 0.0, 2.0524], [6.1572, 2.0524, 0.0], [4.1048, 0.0, 4.1048], [4.1048, 2.0524, 6.1572], [6.1572, 0.0, 6.1572], [6.1572, 2.0524, 4.1048], [4.1048, 0.0, 8.2096], [4.1048, 2.0524, 10.262], [6.1572, 0.0, 10.262], [6.1572, 2.0524, 8.2096], [4.1048, 4.1048, 0.0], [4.1048, 6.1572, 2.0524], [6.1572, 4.1048, 2.0524], [6.1572, 6.1572, 0.0], [4.1048, 4.1048, 4.1048], [4.1048, 6.1572, 6.1572], [6.1572, 4.1048, 6.1572], [6.1572, 6.1572, 4.1048], [4.1048, 4.1048, 8.2096], [4.1048, 6.1572, 10.262], [6.1572, 4.1048, 10.262], [6.1572, 6.1572, 8.2096], [4.1048, 8.2096, 0.0], [4.1048, 10.262, 2.0524], [6.1572, 8.2096, 2.0524], [6.1572, 10.262, 0.0], [4.1048, 8.2096, 4.1048], [4.1048, 10.262, 6.1572], [6.1572, 8.2096, 6.1572], [6.1572, 10.262, 4.1048], [4.1048, 8.2096, 8.2096], [4.1048, 10.262, 10.262], [6.1572, 8.2096, 10.262], [6.1572, 10.262, 8.2096], [8.2096, 0.0, 0.0], [8.2096, 2.0524, 2.0524], [10.262, 0.0, 2.0524], [10.262, 2.0524, 0.0], [8.2096, 0.0, 4.1048], [8.2096, 2.0524, 6.1572], [10.262, 0.0, 6.1572], [10.262, 2.0524, 4.1048], [8.2096, 0.0, 8.2096], [8.2096, 2.0524, 10.262], [10.262, 0.0, 10.262], [10.262, 2.0524, 8.2096], [8.2096, 4.1048, 0.0], [8.2096, 6.1572, 2.0524], [10.262, 4.1048, 2.0524], [10.262, 6.1572, 0.0], [8.2096, 4.1048, 4.1048], [8.2096, 6.1572, 6.1572], [10.262, 4.1048, 6.1572], [10.262, 6.1572, 4.1048], [8.2096, 4.1048, 8.2096], [8.2096, 6.1572, 10.262], [10.262, 4.1048, 10.262], [10.262, 6.1572, 8.2096], [8.2096, 8.2096, 0.0], [8.2096, 10.262, 2.0524], [10.262, 8.2096, 2.0524], [10.262, 10.262, 0.0], [8.2096, 8.2096, 4.1048], [8.2096, 10.262, 6.1572], [10.262, 8.2096, 6.1572], [10.262, 10.262, 4.1048], [8.2096, 8.2096, 8.2096], [8.2096, 10.262, 10.262], [10.262, 8.2096, 10.262], [10.262, 10.262, 8.2096]]}}, {"cell": "grain with one F", "site": "in place of one Ag, 12 neighbours at 2.62–3.19 Å and the next at 3.73", "energy_from_the_grain_eV": 0.0, "k_mesh": [3, 3, 3], "energy_eV": -814430.114353535, "stress_GPa": [[0.2236, 0.0027, -0.0027], [0.0027, 0.2311, -0.0009], [-0.0027, -0.0009, 0.2311]], "total_site_moment_bohr_magnetons": 0.0, "start_made_by": "relaxation in the learned potential PET-OMat", "start_angstrom": {"symbols": ["F", "Ag", "Ag", "Ag", "Ag", "Ag", "Ag", "Ag", "Ag", "Ag", "Ag", "Ag", "Ag", "Ag", "Ag", "Ag", "Ag", "Ag", "Ag", "Ag", "Ag", "Ag", "Ag", "Ag", "Ag", "Ag", "Ag", "Ag", "Ag", "Ag", "Ag", "Ag", "Ag", "Ag", "Ag", "Ag", "Ag", "Ag", "Ag", "Ag", "Ag", "Ag", "Ag", "Ag", "Ag", "Ag", "Ag", "Ag", "Ag", "Ag", "Ag", "Ag", "Ag", "Ag", "Ag", "Ag", "Ag", "Ag", "Ag", "Ag", "Ag", "Ag", "Ag", "Ag", "Ag", "Ag", "Ag", "Ag", "Ag", "Ag", "Ag", "Ag", "Ag", "Ag", "Ag", "Ag", "Ag", "Ag", "Ag", "Ag", "Ag", "Ag", "Ag", "Ag", "Ag", "Ag", "Ag", "Ag", "Ag", "Ag", "Ag", "Ag", "Ag", "Ag", "Ag", "Ag", "Ag", "Ag", "Ag", "Ag", "Ag", "Ag", "Ag", "Ag", "Ag", "Ag", "Ag", "Ag"], "cell": [[12.3144, 0.0, 0.0], [0.0, 12.3144, 0.0], [0.0, 0.0, 12.3144]], "positions": [[0.381693, -0.037692, 0.045971], [-0.007986, 2.04803, 2.049903], [2.053435, 0.004164, 2.066622], [2.04706, 2.058914, 0.005104], [-0.003792, 0.003085, 4.104153], [-0.003667, 2.053725, 6.162868], [2.047181, 0.003175, 6.162889], [2.044694, 2.053723, 4.105339], [-0.004337, 0.003002, 8.222426], [-0.008562, 2.046043, 10.276636], [2.04706, 0.003175, 10.263765], [2.043799, 2.053014, 8.220879], [-0.004337, 4.100253, 0.005277], [-0.003438, 6.159954, 2.05585], [2.044735, 4.102344, 2.055588], [2.047181, 6.15979, 0.005104], [-0.002553, 4.109023, 4.111317], [-0.002704, 6.161016, 6.161663], [2.04922, 4.104695, 6.163124], [2.049309, 6.160008, 4.107668], [-0.003291, 4.109173, 8.213506], [-0.003667, 6.159811, 10.268954], [2.043799, 4.1018, 10.269665], [2.04922, 6.159555, 8.217984], [-0.003792, 8.218526, 0.005194], [-0.007756, 10.273666, 2.049013], [2.045102, 8.217481, 2.056159], [2.053435, 10.256057, 0.004115], [-0.002762, 8.213, 4.109679], [-0.003438, 10.266829, 6.162725], [2.049309, 8.215011, 6.162671], [2.045102, 10.26652, 4.105198], [-0.002553, 8.211362, 8.213656], [-0.007986, 10.272776, 10.274649], [2.044694, 8.21734, 10.268956], [2.044735, 10.267091, 8.220335], [4.106812, 0.00293, 0.005349], [4.098073, 2.053234, 2.054717], [6.15589, 0.002995, 2.057247], [6.156007, 2.055293, 0.005475], [4.10074, 0.00307, 4.10904], [4.098736, 2.054794, 6.163162], [6.149246, 0.002862, 6.162189], [6.155131, 2.055333, 4.107745], [4.100774, 0.00284, 8.216558], [4.0969, 2.05164, 10.271039], [6.156007, 0.002804, 10.267386], [6.15523, 2.054934, 8.217948], [4.100774, 4.106121, 0.005439], [4.099188, 6.159898, 2.057506], [6.155336, 4.10509, 2.057748], [6.149246, 6.16049, 0.005417], [4.100328, 4.105178, 4.108193], [4.101754, 6.159751, 6.162928], [6.155819, 4.10662, 6.162995], [6.155809, 6.159899, 4.109129], [4.099668, 4.104982, 8.217697], [4.098736, 6.159517, 10.267885], [6.15523, 4.104731, 10.267745], [6.155819, 6.159684, 8.216059], [4.10074, 8.213639, 0.005209], [4.098689, 10.266993, 2.055686], [6.155743, 8.21491, 2.05745], [6.15589, 10.265432, 0.005284], [4.100388, 8.214288, 4.108391], [4.099188, 10.265173, 6.162781], [6.155809, 8.21355, 6.16278], [6.155743, 10.265229, 4.107769], [4.100328, 8.214486, 8.217501], [4.098073, 10.267962, 10.269445], [6.155131, 8.214934, 10.267346], [6.155336, 10.264931, 8.217589], [8.214873, 0.003179, 0.0051], [8.213355, 2.050834, 2.052967], [10.270369, 0.004024, 2.042466], [10.270757, 2.040882, 0.004828], [8.203841, 0.00311, 4.112426], [8.210966, 2.054536, 6.162485], [10.259762, 0.002829, 6.162708], [10.263119, 2.0495, 4.10254], [8.203248, 0.002877, 8.21211], [8.213795, 2.050343, 10.272336], [10.270757, 0.003451, 10.281797], [10.262915, 2.04943, 8.222722], [8.203248, 4.110569, 0.005402], [8.210982, 6.160456, 2.057265], [10.262622, 4.100245, 2.051926], [10.259762, 6.159971, 0.00545], [8.211133, 4.104434, 4.106801], [8.209364, 6.16012, 6.162559], [10.260359, 4.103949, 6.162373], [10.260674, 6.160531, 4.105967], [8.211312, 4.104235, 8.218444], [8.210966, 6.160194, 10.268143], [10.262915, 4.099957, 10.273249], [10.260359, 6.160306, 8.21873], [8.203841, 8.210253, 0.005169], [8.213763, 10.269952, 2.052727], [10.263064, 8.220659, 2.051381], [10.270369, 10.280213, 0.004255], [8.211479, 8.215759, 4.10692], [8.210982, 10.265414, 6.162223], [10.260674, 8.216712, 6.162148], [10.263064, 10.271298, 4.10202], [8.211133, 8.215878, 8.218245], [8.213355, 10.269712, 10.271845], [10.263119, 8.220139, 10.273179], [10.262622, 10.270753, 8.222434]]}, "relaxed_by_dft_angstrom": {"symbols": ["F", "Ag", "Ag", "Ag", "Ag", "Ag", "Ag", "Ag", "Ag", "Ag", "Ag", "Ag", "Ag", "Ag", "Ag", "Ag", "Ag", "Ag", "Ag", "Ag", "Ag", "Ag", "Ag", "Ag", "Ag", "Ag", "Ag", "Ag", "Ag", "Ag", "Ag", "Ag", "Ag", "Ag", "Ag", "Ag", "Ag", "Ag", "Ag", "Ag", "Ag", "Ag", "Ag", "Ag", "Ag", "Ag", "Ag", "Ag", "Ag", "Ag", "Ag", "Ag", "Ag", "Ag", "Ag", "Ag", "Ag", "Ag", "Ag", "Ag", "Ag", "Ag", "Ag", "Ag", "Ag", "Ag", "Ag", "Ag", "Ag", "Ag", "Ag", "Ag", "Ag", "Ag", "Ag", "Ag", "Ag", "Ag", "Ag", "Ag", "Ag", "Ag", "Ag", "Ag", "Ag", "Ag", "Ag", "Ag", "Ag", "Ag", "Ag", "Ag", "Ag", "Ag", "Ag", "Ag", "Ag", "Ag", "Ag", "Ag", "Ag", "Ag", "Ag", "Ag", "Ag", "Ag", "Ag", "Ag"], "cell": [[12.3144, 0.0, 0.0], [0.0, 12.3144, 0.0], [0.0, 0.0, 12.3144]], "positions": [[0.381693, -0.037692, 0.045971], [-0.007986, 2.04803, 2.049903], [2.053435, 0.004164, 2.066622], [2.04706, 2.058914, 0.005104], [-0.003792, 0.003085, 4.104153], [-0.003667, 2.053725, 6.162868], [2.047181, 0.003175, 6.162889], [2.044694, 2.053723, 4.105339], [-0.004337, 0.003002, 8.222426], [-0.008562, 2.046043, 10.276636], [2.04706, 0.003175, 10.263765], [2.043799, 2.053014, 8.220879], [-0.004337, 4.100253, 0.005277], [-0.003438, 6.159954, 2.05585], [2.044735, 4.102344, 2.055588], [2.047181, 6.15979, 0.005104], [-0.002553, 4.109023, 4.111317], [-0.002704, 6.161016, 6.161663], [2.04922, 4.104695, 6.163124], [2.049309, 6.160008, 4.107668], [-0.003291, 4.109173, 8.213506], [-0.003667, 6.159811, 10.268954], [2.043799, 4.1018, 10.269665], [2.04922, 6.159555, 8.217984], [-0.003792, 8.218526, 0.005194], [-0.007756, 10.273666, 2.049013], [2.045102, 8.217481, 2.056159], [2.053435, 10.256057, 0.004115], [-0.002762, 8.213, 4.109679], [-0.003438, 10.266829, 6.162725], [2.049309, 8.215011, 6.162671], [2.045102, 10.26652, 4.105198], [-0.002553, 8.211362, 8.213656], [-0.007986, 10.272776, 10.274649], [2.044694, 8.21734, 10.268956], [2.044735, 10.267091, 8.220335], [4.106812, 0.00293, 0.005349], [4.098073, 2.053234, 2.054717], [6.15589, 0.002995, 2.057247], [6.156007, 2.055293, 0.005475], [4.10074, 0.00307, 4.10904], [4.098736, 2.054794, 6.163162], [6.149246, 0.002862, 6.162189], [6.155131, 2.055333, 4.107745], [4.100774, 0.00284, 8.216558], [4.0969, 2.05164, 10.271039], [6.156007, 0.002804, 10.267386], [6.15523, 2.054934, 8.217948], [4.100774, 4.106121, 0.005439], [4.099188, 6.159898, 2.057506], [6.155336, 4.10509, 2.057748], [6.149246, 6.16049, 0.005417], [4.100328, 4.105178, 4.108193], [4.101754, 6.159751, 6.162928], [6.155819, 4.10662, 6.162995], [6.155809, 6.159899, 4.109129], [4.099668, 4.104982, 8.217697], [4.098736, 6.159517, 10.267885], [6.15523, 4.104731, 10.267745], [6.155819, 6.159684, 8.216059], [4.10074, 8.213639, 0.005209], [4.098689, 10.266993, 2.055686], [6.155743, 8.21491, 2.05745], [6.15589, 10.265432, 0.005284], [4.100388, 8.214288, 4.108391], [4.099188, 10.265173, 6.162781], [6.155809, 8.21355, 6.16278], [6.155743, 10.265229, 4.107769], [4.100328, 8.214486, 8.217501], [4.098073, 10.267962, 10.269445], [6.155131, 8.214934, 10.267346], [6.155336, 10.264931, 8.217589], [8.214873, 0.003179, 0.0051], [8.213355, 2.050834, 2.052967], [10.270369, 0.004024, 2.042466], [10.270757, 2.040882, 0.004828], [8.203841, 0.00311, 4.112426], [8.210966, 2.054536, 6.162485], [10.259762, 0.002829, 6.162708], [10.263119, 2.0495, 4.10254], [8.203248, 0.002877, 8.21211], [8.213795, 2.050343, 10.272336], [10.270757, 0.003451, 10.281797], [10.262915, 2.04943, 8.222722], [8.203248, 4.110569, 0.005402], [8.210982, 6.160456, 2.057265], [10.262622, 4.100245, 2.051926], [10.259762, 6.159971, 0.00545], [8.211133, 4.104434, 4.106801], [8.209364, 6.16012, 6.162559], [10.260359, 4.103949, 6.162373], [10.260674, 6.160531, 4.105967], [8.211312, 4.104235, 8.218444], [8.210966, 6.160194, 10.268143], [10.262915, 4.099957, 10.273249], [10.260359, 6.160306, 8.21873], [8.203841, 8.210253, 0.005169], [8.213763, 10.269952, 2.052727], [10.263064, 8.220659, 2.051381], [10.270369, 10.280213, 0.004255], [8.211479, 8.215759, 4.10692], [8.210982, 10.265414, 6.162223], [10.260674, 8.216712, 6.162148], [10.263064, 10.271298, 4.10202], [8.211133, 8.215878, 8.218245], [8.213355, 10.269712, 10.271845], [10.263119, 8.220139, 10.273179], [10.262622, 10.270753, 8.222434]]}}, {"cell": "grain with one F", "site": "interstitial, 6 neighbours at 2.33 Å and the next at 3.56", "energy_from_the_grain_eV": 0.284, "k_mesh": [3, 3, 3], "energy_eV": -822033.7133169969, "stress_GPa": [[-0.9045, -0.0, -0.0], [-0.0, -0.9045, -0.0], [-0.0, -0.0, -0.9045]], "total_site_moment_bohr_magnetons": 0.0, "start_made_by": "relaxation in the learned potential PET-OMat", "start_angstrom": {"symbols": ["Ag", "Ag", "Ag", "Ag", "Ag", "Ag", "Ag", "Ag", "Ag", "Ag", "Ag", "Ag", "Ag", "Ag", "Ag", "Ag", "Ag", "Ag", "Ag", "Ag", "Ag", "Ag", "Ag", "Ag", "Ag", "Ag", "Ag", "Ag", "Ag", "Ag", "Ag", "Ag", "Ag", "Ag", "Ag", "Ag", "Ag", "Ag", "Ag", "Ag", "Ag", "Ag", "Ag", "Ag", "Ag", "Ag", "Ag", "Ag", "Ag", "Ag", "Ag", "Ag", "Ag", "Ag", "Ag", "Ag", "Ag", "Ag", "Ag", "Ag", "Ag", "Ag", "Ag", "Ag", "Ag", "Ag", "Ag", "Ag", "Ag", "Ag", "Ag", "Ag", "Ag", "Ag", "Ag", "Ag", "Ag", "Ag", "Ag", "Ag", "Ag", "Ag", "Ag", "Ag", "Ag", "Ag", "Ag", "Ag", "Ag", "Ag", "Ag", "Ag", "Ag", "Ag", "Ag", "Ag", "Ag", "Ag", "Ag", "Ag", "Ag", "Ag", "Ag", "Ag", "Ag", "Ag", "Ag", "Ag", "F"], "cell": [[12.3144, 0.0, 0.0], [0.0, 12.3144, 0.0], [0.0, 0.0, 12.3144]], "positions": [[-0.272396, 0.002831, 0.005463], [-0.00294, 2.05953, 2.062162], [2.053759, 0.002831, 2.331618], [2.053759, 2.328986, 0.005463], [-0.041835, 0.002831, 4.151897], [-0.010197, 2.066787, 6.162663], [2.053759, 0.002831, 6.162663], [2.053759, 2.098425, 4.151897], [-0.041835, 0.002831, 8.173429], [-0.00294, 2.05953, 10.263164], [2.053759, 0.002831, 9.993708], [2.053759, 2.098425, 8.173429], [-0.041835, 4.149265, 0.005463], [-0.010197, 6.160031, 2.069419], [2.053759, 4.149265, 2.101057], [2.053759, 6.160031, 0.005463], [-0.009994, 4.114689, 4.117321], [-0.009113, 6.160031, 6.162663], [2.053759, 4.127632, 6.162663], [2.053759, 6.160031, 4.130264], [-0.009994, 4.114689, 8.208005], [-0.010197, 6.160031, 10.255907], [2.053759, 4.149265, 10.224269], [2.053759, 6.160031, 8.195062], [-0.041835, 8.170797, 0.005463], [-0.00294, 10.260532, 2.062162], [2.053759, 8.170797, 2.101057], [2.053759, 9.991076, 0.005463], [-0.009994, 8.205373, 4.117321], [-0.010197, 10.253275, 6.162663], [2.053759, 8.19243, 6.162663], [2.053759, 10.221637, 4.151897], [-0.009994, 8.205373, 8.208005], [-0.00294, 10.260532, 10.263164], [2.053759, 8.170797, 10.224269], [2.053759, 10.221637, 8.173429], [4.379914, 0.002831, 0.005463], [4.110458, 2.05953, 2.062162], [6.200193, 0.002831, 2.101057], [6.200193, 2.098425, 0.005463], [4.149353, 0.002831, 4.151897], [4.117715, 2.066787, 6.162663], [6.17856, 0.002831, 6.162663], [6.165617, 2.066584, 4.117321], [4.149353, 0.002831, 8.173429], [4.110458, 2.05953, 10.263164], [6.200193, 0.002831, 10.224269], [6.165617, 2.066584, 8.208005], [4.149353, 4.149265, 0.005463], [4.117715, 6.160031, 2.069419], [6.165617, 4.114689, 2.069216], [6.17856, 6.160031, 0.005463], [4.117512, 4.114689, 4.117321], [4.116631, 6.160031, 6.162663], [6.164124, 4.113196, 6.162663], [6.164124, 6.160031, 4.115828], [4.117512, 4.114689, 8.208005], [4.117715, 6.160031, 10.255907], [6.165617, 4.114689, 10.25611], [6.164124, 6.160031, 8.209498], [4.149353, 8.170797, 0.005463], [4.110458, 10.260532, 2.062162], [6.165617, 8.205373, 2.069216], [6.200193, 10.221637, 0.005463], [4.117512, 8.205373, 4.117321], [4.117715, 10.253275, 6.162663], [6.164124, 8.206866, 6.162663], [6.165617, 10.253478, 4.117321], [4.117512, 8.205373, 8.208005], [4.110458, 10.260532, 10.263164], [6.165617, 8.205373, 10.25611], [6.165617, 10.253478, 8.208005], [8.210959, 0.002831, 0.005463], [8.210959, 2.066787, 2.069419], [10.221725, 0.002831, 2.101057], [10.221725, 2.098425, 0.005463], [8.210959, 0.002831, 4.130264], [8.210959, 2.065703, 6.162663], [10.243358, 0.002831, 6.162663], [10.256301, 2.066584, 4.117321], [8.210959, 0.002831, 8.195062], [8.210959, 2.066787, 10.255907], [10.221725, 0.002831, 10.224269], [10.256301, 2.066584, 8.208005], [8.210959, 4.127632, 0.005463], [8.210959, 6.160031, 2.068335], [10.256301, 4.114689, 2.069216], [10.243358, 6.160031, 0.005463], [8.210959, 4.113196, 4.115828], [8.210959, 6.160031, 6.162663], [10.257794, 4.113196, 6.162663], [10.257794, 6.160031, 4.115828], [8.210959, 4.113196, 8.209498], [8.210959, 6.160031, 10.256991], [10.256301, 4.114689, 10.25611], [10.257794, 6.160031, 8.209498], [8.210959, 8.19243, 0.005463], [8.210959, 10.253275, 2.069419], [10.256301, 8.205373, 2.069216], [10.221725, 10.221637, 0.005463], [8.210959, 8.206866, 4.115828], [8.210959, 10.254359, 6.162663], [10.257794, 8.206866, 6.162663], [10.256301, 10.253478, 4.117321], [8.210959, 8.206866, 8.209498], [8.210959, 10.253275, 10.255907], [10.256301, 8.205373, 10.25611], [10.256301, 10.253478, 8.208005], [2.053759, 0.002831, 0.005463]]}, "relaxed_by_dft_angstrom": {"symbols": ["Ag", "Ag", "Ag", "Ag", "Ag", "Ag", "Ag", "Ag", "Ag", "Ag", "Ag", "Ag", "Ag", "Ag", "Ag", "Ag", "Ag", "Ag", "Ag", "Ag", "Ag", "Ag", "Ag", "Ag", "Ag", "Ag", "Ag", "Ag", "Ag", "Ag", "Ag", "Ag", "Ag", "Ag", "Ag", "Ag", "Ag", "Ag", "Ag", "Ag", "Ag", "Ag", "Ag", "Ag", "Ag", "Ag", "Ag", "Ag", "Ag", "Ag", "Ag", "Ag", "Ag", "Ag", "Ag", "Ag", "Ag", "Ag", "Ag", "Ag", "Ag", "Ag", "Ag", "Ag", "Ag", "Ag", "Ag", "Ag", "Ag", "Ag", "Ag", "Ag", "Ag", "Ag", "Ag", "Ag", "Ag", "Ag", "Ag", "Ag", "Ag", "Ag", "Ag", "Ag", "Ag", "Ag", "Ag", "Ag", "Ag", "Ag", "Ag", "Ag", "Ag", "Ag", "Ag", "Ag", "Ag", "Ag", "Ag", "Ag", "Ag", "Ag", "Ag", "Ag", "Ag", "Ag", "Ag", "Ag", "F"], "cell": [[12.3144, 0.0, 0.0], [0.0, 12.3144, 0.0], [0.0, 0.0, 12.3144]], "positions": [[-0.272396, 0.002831, 0.005463], [-0.00294, 2.05953, 2.062162], [2.053759, 0.002831, 2.331618], [2.053759, 2.328986, 0.005463], [-0.041835, 0.002831, 4.151897], [-0.010197, 2.066787, 6.162663], [2.053759, 0.002831, 6.162663], [2.053759, 2.098425, 4.151897], [-0.041835, 0.002831, 8.173429], [-0.00294, 2.05953, 10.263164], [2.053759, 0.002831, 9.993708], [2.053759, 2.098425, 8.173429], [-0.041835, 4.149265, 0.005463], [-0.010197, 6.160031, 2.069419], [2.053759, 4.149265, 2.101057], [2.053759, 6.160031, 0.005463], [-0.009994, 4.114689, 4.117321], [-0.009113, 6.160031, 6.162663], [2.053759, 4.127632, 6.162663], [2.053759, 6.160031, 4.130264], [-0.009994, 4.114689, 8.208005], [-0.010197, 6.160031, 10.255907], [2.053759, 4.149265, 10.224269], [2.053759, 6.160031, 8.195062], [-0.041835, 8.170797, 0.005463], [-0.00294, 10.260532, 2.062162], [2.053759, 8.170797, 2.101057], [2.053759, 9.991076, 0.005463], [-0.009994, 8.205373, 4.117321], [-0.010197, 10.253275, 6.162663], [2.053759, 8.19243, 6.162663], [2.053759, 10.221637, 4.151897], [-0.009994, 8.205373, 8.208005], [-0.00294, 10.260532, 10.263164], [2.053759, 8.170797, 10.224269], [2.053759, 10.221637, 8.173429], [4.379914, 0.002831, 0.005463], [4.110458, 2.05953, 2.062162], [6.200193, 0.002831, 2.101057], [6.200193, 2.098425, 0.005463], [4.149353, 0.002831, 4.151897], [4.117715, 2.066787, 6.162663], [6.17856, 0.002831, 6.162663], [6.165617, 2.066584, 4.117321], [4.149353, 0.002831, 8.173429], [4.110458, 2.05953, 10.263164], [6.200193, 0.002831, 10.224269], [6.165617, 2.066584, 8.208005], [4.149353, 4.149265, 0.005463], [4.117715, 6.160031, 2.069419], [6.165617, 4.114689, 2.069216], [6.17856, 6.160031, 0.005463], [4.117512, 4.114689, 4.117321], [4.116631, 6.160031, 6.162663], [6.164124, 4.113196, 6.162663], [6.164124, 6.160031, 4.115828], [4.117512, 4.114689, 8.208005], [4.117715, 6.160031, 10.255907], [6.165617, 4.114689, 10.25611], [6.164124, 6.160031, 8.209498], [4.149353, 8.170797, 0.005463], [4.110458, 10.260532, 2.062162], [6.165617, 8.205373, 2.069216], [6.200193, 10.221637, 0.005463], [4.117512, 8.205373, 4.117321], [4.117715, 10.253275, 6.162663], [6.164124, 8.206866, 6.162663], [6.165617, 10.253478, 4.117321], [4.117512, 8.205373, 8.208005], [4.110458, 10.260532, 10.263164], [6.165617, 8.205373, 10.25611], [6.165617, 10.253478, 8.208005], [8.210959, 0.002831, 0.005463], [8.210959, 2.066787, 2.069419], [10.221725, 0.002831, 2.101057], [10.221725, 2.098425, 0.005463], [8.210959, 0.002831, 4.130264], [8.210959, 2.065703, 6.162663], [10.243358, 0.002831, 6.162663], [10.256301, 2.066584, 4.117321], [8.210959, 0.002831, 8.195062], [8.210959, 2.066787, 10.255907], [10.221725, 0.002831, 10.224269], [10.256301, 2.066584, 8.208005], [8.210959, 4.127632, 0.005463], [8.210959, 6.160031, 2.068335], [10.256301, 4.114689, 2.069216], [10.243358, 6.160031, 0.005463], [8.210959, 4.113196, 4.115828], [8.210959, 6.160031, 6.162663], [10.257794, 4.113196, 6.162663], [10.257794, 6.160031, 4.115828], [8.210959, 4.113196, 8.209498], [8.210959, 6.160031, 10.256991], [10.256301, 4.114689, 10.25611], [10.257794, 6.160031, 8.209498], [8.210959, 8.19243, 0.005463], [8.210959, 10.253275, 2.069419], [10.256301, 8.205373, 2.069216], [10.221725, 10.221637, 0.005463], [8.210959, 8.206866, 4.115828], [8.210959, 10.254359, 6.162663], [10.257794, 8.206866, 6.162663], [10.256301, 10.253478, 4.117321], [8.210959, 8.206866, 8.209498], [8.210959, 10.253275, 10.255907], [10.256301, 8.205373, 10.25611], [10.256301, 10.253478, 8.208005], [2.053759, 0.002831, 0.005463]]}}, {"cell": "clean Σ5(210) tilt boundary", "dft_version": "0.2.0", "k_mesh": [4, 4, 2], "energy_eV": -669141.2362920506, "stress_GPa": [[1.3057, 0.0132, -0.051], [0.0132, 1.2014, -0.0034], [-0.051, -0.0034, -0.1308]], "total_site_moment_bohr_magnetons": 0.0, "start_made_by": "relaxation in the learned potential PET-OMat", "start_angstrom": {"symbols": ["Ag", "Ag", "Ag", "Ag", "Ag", "Ag", "Ag", "Ag", "Ag", "Ag", "Ag", "Ag", "Ag", "Ag", "Ag", "Ag", "Ag", "Ag", "Ag", "Ag", "Ag", "Ag", "Ag", "Ag", "Ag", "Ag", "Ag", "Ag", "Ag", "Ag", "Ag", "Ag", "Ag", "Ag", "Ag", "Ag", "Ag", "Ag", "Ag", "Ag", "Ag", "Ag", "Ag", "Ag", "Ag", "Ag", "Ag", "Ag", "Ag", "Ag", "Ag", "Ag", "Ag", "Ag", "Ag", "Ag", "Ag", "Ag", "Ag", "Ag", "Ag", "Ag", "Ag", "Ag", "Ag", "Ag", "Ag", "Ag", "Ag", "Ag", "Ag", "Ag", "Ag", "Ag", "Ag", "Ag", "Ag", "Ag", "Ag", "Ag", "Ag", "Ag", "Ag", "Ag", "Ag", "Ag", "Ag", "Ag"], "cell": [[8.2096, 0.0, 0.0], [0.0, 9.178612, 0.0], [-2.086607, -0.99435, 21.018016]], "positions": [[4.089024, 8.256293, 16.627989], [6.142003, 0.903099, 17.234686], [4.088238, 2.681106, 18.264628], [4.086568, -0.025591, 19.234458], [6.138613, 1.785437, 20.091038], [6.138216, -0.969937, 21.029287], [2.067226, 1.858345, 0.949521], [4.119271, 3.669373, 1.806101], [4.117601, 0.962676, 2.775931], [2.063837, 2.740683, 3.805873], [2.064415, -0.023205, 4.41257], [4.09485, 1.889257, 15.314004], [6.152598, 3.696164, 14.006377], [2.047159, 0.931087, 13.394127], [4.10083, 2.707846, 12.372194], [4.102263, 0.012988, 11.399989], [2.05052, 1.821891, 10.520279], [4.103576, 3.630794, 9.64057], [4.10501, 0.935936, 8.668365], [6.158681, 2.712695, 7.646432], [2.053241, -0.052382, 7.034182], [4.11099, 1.754525, 5.726555], [6.141424, 3.666987, 16.627989], [-0.015197, 5.492405, 17.234686], [6.140638, 7.270412, 18.264628], [6.138968, 4.563715, 19.234458], [-0.018587, 6.374743, 20.091038], [-0.018984, 3.619369, 21.029287], [4.119626, 6.447651, 0.949521], [6.171671, 8.258678, 1.806101], [6.170001, 5.551982, 2.775931], [4.116237, 7.329989, 3.805873], [4.116815, 4.566101, 4.41257], [6.14725, 6.478562, 15.314004], [-0.004602, 8.28547, 14.006377], [4.099559, 5.520393, 13.394127], [6.15323, 7.297152, 12.372194], [6.154663, 4.602294, 11.399989], [4.10292, 6.411197, 10.520279], [6.155976, 8.2201, 9.64057], [6.15741, 5.525242, 8.668365], [0.001481, 7.302001, 7.646432], [4.105641, 4.536924, 7.034182], [6.16339, 6.343831, 5.726555], [-0.015776, 8.256293, 16.627989], [2.037203, 0.903099, 17.234686], [-0.016562, 2.681106, 18.264628], [-0.018232, -0.025591, 19.234458], [2.033813, 1.785437, 20.091038], [2.033416, -0.969937, 21.029287], [6.172026, 1.858345, 0.949521], [0.014471, 3.669373, 1.806101], [0.012801, 0.962676, 2.775931], [6.168637, 2.740683, 3.805873], [6.169215, -0.023205, 4.41257], [-0.00995, 1.889257, 15.314004], [2.047798, 3.696164, 14.006377], [6.151959, 0.931087, 13.394127], [-0.00397, 2.707846, 12.372194], [-0.002537, 0.012988, 11.399989], [6.15532, 1.821891, 10.520279], [-0.001224, 3.630794, 9.64057], [0.00021, 0.935936, 8.668365], [2.053881, 2.712695, 7.646432], [6.158041, -0.052382, 7.034182], [0.00619, 1.754525, 5.726555], [2.036624, 3.666987, 16.627989], [4.089603, 5.492405, 17.234686], [2.035838, 7.270412, 18.264628], [2.034168, 4.563715, 19.234458], [4.086213, 6.374743, 20.091038], [4.085816, 3.619369, 21.029287], [0.014826, 6.447651, 0.949521], [2.066871, 8.258678, 1.806101], [2.065201, 5.551982, 2.775931], [0.011437, 7.329989, 3.805873], [0.012015, 4.566101, 4.41257], [2.04245, 6.478562, 15.314004], [4.100198, 8.28547, 14.006377], [-0.005241, 5.520393, 13.394127], [2.04843, 7.297152, 12.372194], [2.049863, 4.602294, 11.399989], [-0.00188, 6.411197, 10.520279], [2.051176, 8.2201, 9.64057], [2.05261, 5.525242, 8.668365], [4.106281, 7.302001, 7.646432], [0.000841, 4.536924, 7.034182], [2.05859, 6.343831, 5.726555]]}, "relaxed_by_dft_angstrom": {"symbols": ["Ag", "Ag", "Ag", "Ag", "Ag", "Ag", "Ag", "Ag", "Ag", "Ag", "Ag", "Ag", "Ag", "Ag", "Ag", "Ag", "Ag", "Ag", "Ag", "Ag", "Ag", "Ag", "Ag", "Ag", "Ag", "Ag", "Ag", "Ag", "Ag", "Ag", "Ag", "Ag", "Ag", "Ag", "Ag", "Ag", "Ag", "Ag", "Ag", "Ag", "Ag", "Ag", "Ag", "Ag", "Ag", "Ag", "Ag", "Ag", "Ag", "Ag", "Ag", "Ag", "Ag", "Ag", "Ag", "Ag", "Ag", "Ag", "Ag", "Ag", "Ag", "Ag", "Ag", "Ag", "Ag", "Ag", "Ag", "Ag", "Ag", "Ag", "Ag", "Ag", "Ag", "Ag", "Ag", "Ag", "Ag", "Ag", "Ag", "Ag", "Ag", "Ag", "Ag", "Ag", "Ag", "Ag", "Ag", "Ag"], "cell": [[8.2096, 0.0, 0.0], [0.0, 9.178612, 0.0], [-2.086607, -0.99435, 21.018016]], "positions": [[4.089024, 8.256293, 16.627989], [6.142003, 0.903099, 17.234686], [4.088238, 2.681106, 18.264628], [4.086568, -0.025591, 19.234458], [6.138613, 1.785437, 20.091038], [6.138216, -0.969937, 21.029287], [2.067226, 1.858345, 0.949521], [4.119271, 3.669373, 1.806101], [4.117601, 0.962676, 2.775931], [2.063837, 2.740683, 3.805873], [2.064415, -0.023205, 4.41257], [4.09485, 1.889257, 15.314004], [6.152598, 3.696164, 14.006377], [2.047159, 0.931087, 13.394127], [4.10083, 2.707846, 12.372194], [4.102263, 0.012988, 11.399989], [2.05052, 1.821891, 10.520279], [4.103576, 3.630794, 9.64057], [4.10501, 0.935936, 8.668365], [6.158681, 2.712695, 7.646432], [2.053241, -0.052382, 7.034182], [4.11099, 1.754525, 5.726555], [6.141424, 3.666987, 16.627989], [-0.015197, 5.492405, 17.234686], [6.140638, 7.270412, 18.264628], [6.138968, 4.563715, 19.234458], [-0.018587, 6.374743, 20.091038], [-0.018984, 3.619369, 21.029287], [4.119626, 6.447651, 0.949521], [6.171671, 8.258679, 1.806101], [6.170001, 5.551982, 2.775931], [4.116237, 7.329989, 3.805873], [4.116815, 4.566101, 4.41257], [6.14725, 6.478563, 15.314004], [-0.004602, 8.28547, 14.006377], [4.099559, 5.520393, 13.394127], [6.15323, 7.297152, 12.372194], [6.154663, 4.602294, 11.399989], [4.10292, 6.411197, 10.520279], [6.155976, 8.2201, 9.64057], [6.15741, 5.525242, 8.668365], [0.001481, 7.302001, 7.646432], [4.105641, 4.536924, 7.034182], [6.16339, 6.343831, 5.726555], [-0.015776, 8.256293, 16.627989], [2.037203, 0.903099, 17.234686], [-0.016562, 2.681106, 18.264628], [-0.018232, -0.025591, 19.234458], [2.033813, 1.785437, 20.091038], [2.033416, -0.969937, 21.029287], [6.172026, 1.858345, 0.949521], [0.014471, 3.669373, 1.806101], [0.012801, 0.962676, 2.775931], [6.168637, 2.740683, 3.805873], [6.169215, -0.023205, 4.41257], [-0.00995, 1.889257, 15.314004], [2.047798, 3.696164, 14.006377], [6.151959, 0.931087, 13.394127], [-0.00397, 2.707846, 12.372194], [-0.002537, 0.012988, 11.399989], [6.15532, 1.821891, 10.520279], [-0.001224, 3.630794, 9.64057], [0.00021, 0.935936, 8.668365], [2.053881, 2.712695, 7.646432], [6.158041, -0.052382, 7.034182], [0.00619, 1.754525, 5.726555], [2.036624, 3.666987, 16.627989], [4.089603, 5.492405, 17.234686], [2.035838, 7.270412, 18.264628], [2.034168, 4.563715, 19.234458], [4.086213, 6.374743, 20.091038], [4.085816, 3.619369, 21.029287], [0.014826, 6.447651, 0.949521], [2.066871, 8.258679, 1.806101], [2.065201, 5.551982, 2.775931], [0.011437, 7.329989, 3.805873], [0.012015, 4.566101, 4.41257], [2.04245, 6.478563, 15.314004], [4.100198, 8.28547, 14.006377], [-0.005241, 5.520393, 13.394127], [2.04843, 7.297152, 12.372194], [2.049863, 4.602294, 11.399989], [-0.00188, 6.411197, 10.520279], [2.051176, 8.2201, 9.64057], [2.05261, 5.525242, 8.668365], [4.106281, 7.302001, 7.646432], [0.000841, 4.536924, 7.034182], [2.05859, 6.343831, 5.726555]]}}, {"cell": "Σ5(210) tilt boundary with one F", "site": "interstitial, 7 neighbours at 2.42–2.59 Å and the next at 3.10", "energy_from_the_grain_eV": -0.945, "k_mesh": [4, 4, 2], "energy_eV": -669950.4887289186, "stress_GPa": [[0.8741, 0.0099, -0.0482], [0.0099, 0.7681, 0.0162], [-0.0482, 0.0162, -0.5016]], "total_site_moment_bohr_magnetons": 0.0, "start_made_by": "relaxation in the learned potential PET-OMat", "start_angstrom": {"symbols": ["Ag", "Ag", "Ag", "Ag", "Ag", "Ag", "Ag", "Ag", "Ag", "Ag", "Ag", "Ag", "Ag", "Ag", "Ag", "Ag", "Ag", "Ag", "Ag", "Ag", "Ag", "Ag", "Ag", "Ag", "Ag", "Ag", "Ag", "Ag", "Ag", "Ag", "Ag", "Ag", "Ag", "Ag", "Ag", "Ag", "Ag", "Ag", "Ag", "Ag", "Ag", "Ag", "Ag", "Ag", "Ag", "Ag", "Ag", "Ag", "Ag", "Ag", "Ag", "Ag", "Ag", "Ag", "Ag", "Ag", "Ag", "Ag", "Ag", "Ag", "Ag", "Ag", "Ag", "Ag", "Ag", "Ag", "Ag", "Ag", "Ag", "Ag", "Ag", "Ag", "Ag", "Ag", "Ag", "Ag", "Ag", "Ag", "Ag", "Ag", "Ag", "Ag", "Ag", "Ag", "Ag", "Ag", "Ag", "Ag", "F"], "cell": [[8.2096, 0.0, 0.0], [0.0, 9.178612, 0.0], [-2.086607, -0.99435, 21.018016]], "positions": [[4.10144, 8.218192, 16.649405], [6.152883, 0.866966, 17.248072], [4.099177, 2.65035, 18.278533], [4.099626, -0.053426, 19.243831], [6.14948, 1.761643, 20.095072], [6.150459, -0.993225, 21.031028], [2.078888, 1.837405, 0.932481], [4.143703, 3.661648, 1.804435], [4.143029, 0.937964, 2.772297], [2.077731, 2.703084, 3.644768], [2.076061, -0.010127, 4.428405], [4.106979, 1.854801, 15.342838], [6.165484, 3.661289, 14.040995], [2.059444, 0.894852, 13.436044], [4.11762, 2.67055, 12.415888], [4.115268, -0.022554, 11.44061], [2.063803, 1.784566, 10.587007], [4.127634, 3.606364, 9.691743], [4.130794, 0.895774, 8.717239], [6.1696, 2.65777, 7.698139], [2.063192, -0.050667, 7.065119], [4.168609, 1.647512, 5.755854], [6.154394, 3.631658, 16.655829], [-0.002968, 5.45831, 17.248413], [6.153712, 7.236143, 18.277448], [6.156222, 4.538678, 19.251181], [-0.00545, 6.350089, 20.10495], [-0.006264, 3.597247, 21.040204], [4.130804, 6.434091, 0.955458], [6.183093, 8.250169, 1.805888], [6.182159, 5.551708, 2.766612], [4.122554, 7.327421, 3.793716], [4.193035, 4.577586, 4.415636], [6.158553, 6.440138, 15.33702], [0.011778, 8.244466, 14.034611], [4.111869, 5.484041, 13.424292], [6.166327, 7.263503, 12.406501], [6.167511, 4.574688, 11.444973], [4.114848, 6.383798, 10.555276], [6.168671, 8.196884, 9.682597], [6.170187, 5.510956, 8.72223], [0.020456, 7.279441, 7.696407], [4.184895, 4.523645, 7.080295], [6.174958, 6.35189, 5.749301], [-0.004801, 8.221164, 16.649256], [2.050063, 0.866599, 17.247163], [-0.003063, 2.649322, 18.281737], [-0.005559, -0.053125, 19.243216], [2.048404, 1.761041, 20.095306], [2.045791, -0.993203, 21.030866], [6.184035, 1.842061, 0.94599], [0.013714, 3.6622, 1.804362], [0.011576, 0.939006, 2.773194], [6.181186, 2.704039, 3.810273], [6.180311, -0.057448, 4.428136], [0.002531, 1.853906, 15.3441], [2.061233, 3.662195, 14.032735], [6.165626, 0.890998, 13.440677], [0.005819, 2.671004, 12.41609], [0.010096, -0.022204, 11.441106], [6.167663, 1.789188, 10.575301], [0.000297, 3.605934, 9.692032], [-0.000938, 0.895889, 8.718707], [2.06491, 2.658909, 7.851417], [6.17156, -0.102423, 7.06164], [-0.029524, 1.650073, 5.755383], [2.046985, 3.631608, 16.64882], [4.100949, 5.455152, 17.252238], [2.047246, 7.237238, 18.27755], [2.042797, 4.537972, 19.247586], [4.098739, 6.350238, 20.098142], [4.097648, 3.602601, 21.027826], [0.027536, 6.434623, 0.956369], [2.078741, 8.251003, 1.815349], [2.077742, 5.544289, 2.779605], [0.02819, 7.328423, 3.79236], [-0.039856, 4.579444, 4.415107], [2.055596, 6.442014, 15.337991], [4.110106, 8.246248, 14.034659], [0.00856, 5.483519, 13.425038], [2.061999, 7.259821, 12.40006], [2.062999, 4.568892, 11.431584], [0.011997, 6.383771, 10.556184], [2.063922, 8.196521, 9.674199], [2.064813, 5.503774, 8.702743], [4.111185, 7.281006, 7.695439], [-0.054016, 4.52118, 7.079508], [2.068999, 6.518402, 5.738754], [2.072964, 3.889641, 5.746262]]}, "relaxed_by_dft_angstrom": {"symbols": ["Ag", "Ag", "Ag", "Ag", "Ag", "Ag", "Ag", "Ag", "Ag", "Ag", "Ag", "Ag", "Ag", "Ag", "Ag", "Ag", "Ag", "Ag", "Ag", "Ag", "Ag", "Ag", "Ag", "Ag", "Ag", "Ag", "Ag", "Ag", "Ag", "Ag", "Ag", "Ag", "Ag", "Ag", "Ag", "Ag", "Ag", "Ag", "Ag", "Ag", "Ag", "Ag", "Ag", "Ag", "Ag", "Ag", "Ag", "Ag", "Ag", "Ag", "Ag", "Ag", "Ag", "Ag", "Ag", "Ag", "Ag", "Ag", "Ag", "Ag", "Ag", "Ag", "Ag", "Ag", "Ag", "Ag", "Ag", "Ag", "Ag", "Ag", "Ag", "Ag", "Ag", "Ag", "Ag", "Ag", "Ag", "Ag", "Ag", "Ag", "Ag", "Ag", "Ag", "Ag", "Ag", "Ag", "Ag", "Ag", "F"], "cell": [[8.2096, 0.0, 0.0], [0.0, 9.178612, 0.0], [-2.086607, -0.99435, 21.018016]], "positions": [[4.101188, 8.212437, 16.647019], [6.152289, 0.85803, 17.239094], [4.098648, 2.645471, 18.275057], [4.099056, -0.055473, 19.245063], [6.148532, 1.762615, 20.094212], [6.149081, -0.991407, 21.033829], [2.079577, 1.837574, 0.939696], [4.138532, 3.662815, 1.809863], [4.144401, 0.946418, 2.783811], [2.077737, 2.706801, 3.670001], [2.076458, -0.005727, 4.430471], [4.105449, 1.837715, 15.341482], [6.165535, 3.653956, 14.04378], [2.060396, 0.887067, 13.435683], [4.117982, 2.671419, 12.412347], [4.116932, -0.02088, 11.436654], [2.062193, 1.785939, 10.582196], [4.124754, 3.607301, 9.685285], [4.131882, 0.902298, 8.710481], [6.169954, 2.660222, 7.666525], [2.065353, -0.045247, 7.062448], [4.159386, 1.656079, 5.751168], [6.15499, 3.624651, 16.653148], [-0.003789, 5.450705, 17.237742], [6.153411, 7.231898, 18.274182], [6.154363, 4.536901, 19.250657], [-0.005963, 6.351453, 20.102012], [-0.006504, 3.597788, 21.03803], [4.132056, 6.435187, 0.956853], [6.183653, 8.252788, 1.806613], [6.182248, 5.553786, 2.769087], [4.120229, 7.328771, 3.805257], [4.19287, 4.577911, 4.417833], [6.157818, 6.429454, 15.338192], [0.012069, 8.238389, 14.038082], [4.111624, 5.475583, 13.433258], [6.16701, 7.260936, 12.409347], [6.1677, 4.572517, 11.443627], [4.116636, 6.383877, 10.559642], [6.168405, 8.19802, 9.683266], [6.169368, 5.51051, 8.720876], [0.024932, 7.279782, 7.690049], [4.183493, 4.525203, 7.074705], [6.176658, 6.362611, 5.748431], [-0.005218, 8.216644, 16.647706], [2.049671, 0.858835, 17.239737], [-0.003424, 2.644448, 18.27812], [-0.005937, -0.05395, 19.245844], [2.048398, 1.762025, 20.097222], [2.046753, -0.991009, 21.034625], [6.184028, 1.84564, 0.953092], [0.018915, 3.66244, 1.810008], [0.010731, 0.946023, 2.781753], [6.182364, 2.710183, 3.837938], [6.182157, -0.060898, 4.43093], [0.002638, 1.839069, 15.343741], [2.061938, 3.651788, 14.036752], [6.165752, 0.884097, 13.444891], [0.005377, 2.671849, 12.413331], [0.007545, -0.020798, 11.437856], [6.168657, 1.794437, 10.568897], [0.00267, 3.606956, 9.685582], [-0.00348, 0.900976, 8.71034], [2.063693, 2.662353, 7.828262], [6.169369, -0.108053, 7.057776], [-0.015593, 1.655836, 5.755853], [2.046183, 3.626409, 16.647305], [4.101138, 5.447419, 17.242593], [2.046501, 7.233034, 18.275007], [2.043297, 4.535947, 19.248116], [4.097909, 6.350931, 20.094896], [4.097478, 3.601374, 21.030569], [0.026051, 6.435416, 0.957827], [2.078264, 8.25281, 1.814678], [2.078266, 5.548505, 2.780867], [0.033337, 7.329044, 3.802648], [-0.03801, 4.579123, 4.417166], [2.055084, 6.429174, 15.340298], [4.111274, 8.23895, 14.037194], [0.010441, 5.4753, 13.435099], [2.061301, 7.25927, 12.401744], [2.060947, 4.568719, 11.432695], [0.009396, 6.383555, 10.55954], [2.064671, 8.19735, 9.676285], [2.063757, 5.502999, 8.707761], [4.105851, 7.280452, 7.691894], [-0.053927, 4.523678, 7.073648], [2.0717, 6.542997, 5.739799], [2.072511, 3.954295, 5.745763]]}}, {"cell": "Σ5(210) tilt boundary with one F", "site": "in place of one Ag, 0.6 Å from site 1, with like sites only 2.62 Å apart, 7 neighbours at 2.30–2.99 Å and the next at 3.31", "energy_from_the_grain_eV": -0.94, "k_mesh": [4, 4, 2], "energy_eV": -662346.5236489659, "stress_GPa": [[1.6079, 0.0123, -0.0486], [0.0123, 1.476, -0.0398], [-0.0486, -0.0398, 0.6345]], "total_site_moment_bohr_magnetons": 0.0, "start_made_by": "relaxation in the learned potential PET-OMat", "start_angstrom": {"symbols": ["Ag", "Ag", "Ag", "Ag", "Ag", "Ag", "Ag", "Ag", "Ag", "Ag", "Ag", "Ag", "Ag", "Ag", "Ag", "Ag", "Ag", "Ag", "Ag", "Ag", "Ag", "Ag", "Ag", "Ag", "Ag", "Ag", "Ag", "Ag", "Ag", "Ag", "Ag", "Ag", "Ag", "Ag", "Ag", "Ag", "Ag", "Ag", "Ag", "Ag", "Ag", "Ag", "Ag", "Ag", "F", "Ag", "Ag", "Ag", "Ag", "Ag", "Ag", "Ag", "Ag", "Ag", "Ag", "Ag", "Ag", "Ag", "Ag", "Ag", "Ag", "Ag", "Ag", "Ag", "Ag", "Ag", "Ag", "Ag", "Ag", "Ag", "Ag", "Ag", "Ag", "Ag", "Ag", "Ag", "Ag", "Ag", "Ag", "Ag", "Ag", "Ag", "Ag", "Ag", "Ag", "Ag", "Ag", "Ag"], "cell": [[8.2096, 0.0, 0.0], [0.0, 9.178612, 0.0], [-2.086607, -0.99435, 21.018016]], "positions": [[4.090058, 8.273647, 16.619919], [6.155369, 0.939301, 17.204432], [4.089596, 2.693803, 18.261113], [4.0887, -0.004516, 19.203685], [6.153312, 1.811722, 20.06047], [6.148532, -0.941329, 20.991555], [2.067911, 1.87822, 0.921258], [4.122503, 3.688542, 1.791225], [4.118114, 0.978263, 2.759514], [2.064422, 2.751276, 3.793523], [2.0675, -0.005511, 4.422124], [4.095112, 1.849017, 15.318587], [6.093485, 3.659574, 13.996823], [2.004443, 0.883499, 13.461171], [4.099646, 2.634736, 12.358368], [4.101233, -0.042383, 11.413752], [2.033652, 1.769764, 10.557118], [4.102366, 3.590137, 9.649906], [4.102794, 0.888764, 8.697209], [6.160182, 2.666453, 7.675713], [2.045162, -0.092302, 7.054], [4.108977, 1.741122, 5.739395], [6.123249, 3.709441, 16.630787], [-0.014696, 5.565059, 17.139263], [6.198064, 7.311643, 18.197307], [6.146905, 4.616842, 19.231451], [-0.017121, 6.408004, 20.063497], [-0.017571, 3.656008, 21.03279], [4.120442, 6.479083, 0.952893], [6.172472, 8.292914, 1.798242], [6.171328, 5.569409, 2.771459], [4.119719, 7.345903, 3.809724], [4.118527, 4.574726, 4.410488], [6.017625, 6.368268, 15.305396], [-0.007192, 8.190772, 14.346835], [4.098892, 5.495217, 13.285186], [6.219703, 7.275068, 12.451369], [6.161258, 4.577381, 11.395674], [4.101534, 6.396527, 10.531718], [6.179474, 8.182412, 9.68153], [6.154651, 5.492444, 8.67289], [-0.000878, 7.258276, 7.659272], [4.103381, 4.494859, 7.038093], [6.160425, 6.32976, 5.731353], [-0.008244, 8.805111, 16.571361], [2.026426, 0.941405, 17.20422], [-0.015167, 2.74872, 18.26583], [-0.016568, -0.012504, 19.167475], [2.022901, 1.812286, 20.06111], [2.025488, -0.940971, 20.990833], [6.172829, 1.882562, 0.917767], [0.012649, 3.68752, 1.790064], [0.014886, 0.976612, 2.761827], [6.170011, 2.750564, 3.795444], [6.167621, -0.003177, 4.420537], [-0.00997, 2.141257, 15.286077], [2.104512, 3.6589, 13.996976], [6.192675, 0.884516, 13.4596], [-0.004895, 2.699567, 12.386742], [-0.00415, -0.04974, 11.562478], [6.169102, 1.769919, 10.556368], [-0.002601, 3.590536, 9.644524], [-0.001957, 0.876487, 8.725007], [2.048082, 2.666972, 7.678168], [6.160711, -0.091575, 7.053355], [0.005928, 1.738981, 5.738251], [2.057629, 3.710716, 16.630831], [4.090835, 5.527146, 17.318468], [1.979414, 7.311849, 18.196656], [2.029499, 4.61698, 19.231442], [4.08752, 6.424294, 20.090477], [4.087059, 3.652689, 21.01006], [0.015325, 6.478708, 0.953715], [2.067348, 8.283396, 1.802796], [2.066398, 5.572111, 2.779877], [0.009981, 7.347699, 3.812983], [0.011756, 4.575871, 4.407986], [2.172366, 6.369095, 15.304809], [4.099342, 8.254747, 14.001347], [-0.006511, 5.471599, 13.485608], [1.979922, 7.275188, 12.451893], [2.040532, 4.577228, 11.395546], [-0.003237, 6.369558, 10.542076], [2.024162, 8.181914, 9.68188], [2.051405, 5.492592, 8.672601], [4.104293, 7.266968, 7.671818], [-0.000852, 4.493728, 7.033586], [2.060476, 6.331456, 5.731352]]}, "relaxed_by_dft_angstrom": {"symbols": ["Ag", "Ag", "Ag", "Ag", "Ag", "Ag", "Ag", "Ag", "Ag", "Ag", "Ag", "Ag", "Ag", "Ag", "Ag", "Ag", "Ag", "Ag", "Ag", "Ag", "Ag", "Ag", "Ag", "Ag", "Ag", "Ag", "Ag", "Ag", "Ag", "Ag", "Ag", "Ag", "Ag", "Ag", "Ag", "Ag", "Ag", "Ag", "Ag", "Ag", "Ag", "Ag", "Ag", "Ag", "F", "Ag", "Ag", "Ag", "Ag", "Ag", "Ag", "Ag", "Ag", "Ag", "Ag", "Ag", "Ag", "Ag", "Ag", "Ag", "Ag", "Ag", "Ag", "Ag", "Ag", "Ag", "Ag", "Ag", "Ag", "Ag", "Ag", "Ag", "Ag", "Ag", "Ag", "Ag", "Ag", "Ag", "Ag", "Ag", "Ag", "Ag", "Ag", "Ag", "Ag", "Ag", "Ag", "Ag"], "cell": [[8.2096, 0.0, 0.0], [0.0, 9.178612, 0.0], [-2.086607, -0.99435, 21.018016]], "positions": [[4.089976, 8.264974, 16.621381], [6.162501, 0.922763, 17.187367], [4.08921, 2.681834, 18.243383], [4.088224, -0.015116, 19.2], [6.151913, 1.807083, 20.04891], [6.149495, -0.944284, 20.989149], [2.067239, 1.880336, 0.923825], [4.125928, 3.688579, 1.789108], [4.117554, 0.979466, 2.759789], [2.065854, 2.759156, 3.800397], [2.066369, 0.001169, 4.424832], [4.09505, 1.839519, 15.314885], [6.093212, 3.6506, 14.000245], [1.99381, 0.871492, 13.476671], [4.099911, 2.627835, 12.361778], [4.099951, -0.045556, 11.417365], [2.035398, 1.768204, 10.56094], [4.102604, 3.591576, 9.652047], [4.102964, 0.891474, 8.69673], [6.160384, 2.675366, 7.666324], [2.046633, -0.083834, 7.053027], [4.108287, 1.760789, 5.732616], [6.135198, 3.701815, 16.628141], [-0.015405, 5.573702, 17.116514], [6.205341, 7.305503, 18.186877], [6.14479, 4.611654, 19.227975], [-0.017246, 6.40436, 20.056253], [-0.017022, 3.65477, 21.029664], [4.121039, 6.476731, 0.950912], [6.172046, 8.292971, 1.795811], [6.171437, 5.575162, 2.772502], [4.120402, 7.357114, 3.817282], [4.11865, 4.585322, 4.412303], [6.022541, 6.365263, 15.31344], [-0.006521, 8.172943, 14.376726], [4.099692, 5.488067, 13.302327], [6.225693, 7.272936, 12.464821], [6.160245, 4.580282, 11.397886], [4.100185, 6.398904, 10.539923], [6.182516, 8.182228, 9.687694], [6.152265, 5.496083, 8.671405], [-0.000567, 7.26815, 7.648201], [4.103108, 4.502131, 7.033939], [6.160893, 6.344191, 5.730854], [-0.010011, 8.838281, 16.57328], [2.019786, 0.925051, 17.190094], [-0.015655, 2.740998, 18.264926], [-0.017507, -0.019997, 19.168878], [2.022792, 1.808379, 20.051956], [2.023638, -0.942954, 20.987028], [6.173478, 1.880129, 0.91942], [0.009305, 3.689148, 1.786077], [0.015082, 0.97812, 2.76109], [6.169422, 2.76026, 3.804386], [6.169207, 0.005654, 4.42425], [-0.009644, 2.124882, 15.280943], [2.105557, 3.64969, 14.002643], [6.204068, 0.871934, 13.475158], [-0.005281, 2.703603, 12.38604], [-0.004649, -0.048886, 11.568462], [6.167853, 1.768769, 10.558704], [-0.003009, 3.591472, 9.646532], [-0.001886, 0.877057, 8.726935], [2.048433, 2.675503, 7.669911], [6.159798, -0.084257, 7.05327], [0.010788, 1.754599, 5.734265], [2.04442, 3.70398, 16.630046], [4.090465, 5.516131, 17.299916], [1.973314, 7.30569, 18.186776], [2.031124, 4.612332, 19.229511], [4.08744, 6.422267, 20.08123], [4.086305, 3.64626, 21.003697], [0.014759, 6.47723, 0.950137], [2.067978, 8.282125, 1.800281], [2.06568, 5.576033, 2.779696], [0.00982, 7.357496, 3.819311], [0.013133, 4.582877, 4.409472], [2.16539, 6.362433, 15.310506], [4.100126, 8.253211, 14.00899], [-0.006118, 5.462497, 13.510164], [1.973642, 7.273816, 12.466684], [2.041177, 4.578976, 11.397031], [-0.00213, 6.369165, 10.542678], [2.021919, 8.18319, 9.688952], [2.05284, 5.495954, 8.669681], [4.104002, 7.275323, 7.668272], [-0.001801, 4.503571, 7.030417], [2.061392, 6.349595, 5.729982]]}}, {"cell": "Σ5(210) tilt boundary with one F", "site": "interstitial, 5 neighbours at 2.33–2.43 Å and the next at 3.15", "energy_from_the_grain_eV": -0.903, "k_mesh": [4, 4, 2], "energy_eV": -669950.4402973348, "stress_GPa": [[0.707, 0.0109, -0.0363], [0.0109, 0.6213, 0.0217], [-0.0363, 0.0217, -0.6625]], "total_site_moment_bohr_magnetons": 0.0, "start_made_by": "relaxation in the learned potential PET-OMat", "start_angstrom": {"symbols": ["Ag", "Ag", "Ag", "Ag", "Ag", "Ag", "Ag", "Ag", "Ag", "Ag", "Ag", "Ag", "Ag", "Ag", "Ag", "Ag", "Ag", "Ag", "Ag", "Ag", "Ag", "Ag", "Ag", "Ag", "Ag", "Ag", "Ag", "Ag", "Ag", "Ag", "Ag", "Ag", "Ag", "Ag", "Ag", "Ag", "Ag", "Ag", "Ag", "Ag", "Ag", "Ag", "Ag", "Ag", "Ag", "Ag", "Ag", "Ag", "Ag", "Ag", "Ag", "Ag", "Ag", "Ag", "Ag", "Ag", "Ag", "Ag", "Ag", "Ag", "Ag", "Ag", "Ag", "Ag", "Ag", "Ag", "Ag", "Ag", "Ag", "Ag", "Ag", "Ag", "Ag", "Ag", "Ag", "Ag", "Ag", "Ag", "Ag", "Ag", "Ag", "Ag", "Ag", "Ag", "Ag", "Ag", "Ag", "Ag", "F"], "cell": [[8.2096, 0.0, 0.0], [0.0, 9.178612, 0.0], [-2.086607, -0.99435, 21.018016]], "positions": [[4.076699, 8.268027, 16.660517], [6.094712, 0.911396, 17.512112], [4.086051, 2.699233, 18.357118], [4.072326, -0.036277, 19.300578], [6.159576, 1.79626, 20.176954], [6.157507, -0.958456, 21.065315], [2.083278, 1.870264, 0.998218], [4.129154, 3.686605, 1.848227], [4.13202, 0.982595, 2.812834], [2.077693, 2.767842, 3.847713], [2.074889, 0.003122, 4.429861], [4.060292, 1.890583, 15.340484], [6.114967, 3.677578, 14.018079], [2.049257, 0.94789, 13.405936], [4.09831, 2.719283, 12.337492], [4.090616, -0.00112, 11.381397], [2.058864, 1.826713, 10.512107], [4.116077, 3.636716, 9.633106], [4.112346, 0.942704, 8.668493], [6.17276, 2.722749, 7.649687], [2.066433, -0.045544, 7.043049], [4.124933, 1.767659, 5.745558], [6.101102, 3.65093, 16.665027], [-0.010626, 5.432805, 17.262458], [6.156132, 7.264763, 18.307761], [6.159925, 4.557615, 19.282179], [-0.006747, 6.378234, 20.124805], [-0.003011, 3.6358, 21.082861], [4.130109, 6.464418, 0.999089], [6.190904, 8.276487, 1.845386], [6.183868, 5.578676, 2.814893], [4.130479, 7.358894, 3.844023], [4.131009, 4.594687, 4.43723], [6.129712, 6.40246, 15.342153], [0.082374, 8.172042, 13.998815], [4.135362, 5.548491, 13.36701], [6.173974, 7.286028, 12.383694], [6.174838, 4.592432, 11.404271], [4.12495, 6.412296, 10.515376], [6.183653, 8.22583, 9.657135], [6.174055, 5.534623, 8.685146], [0.014726, 7.311739, 7.661662], [4.12341, 4.55424, 7.048811], [6.179154, 6.361652, 5.751586], [0.064891, 8.139053, 16.685372], [2.036241, 0.924588, 17.274245], [0.00954, 2.70579, 18.305705], [0.01507, -0.023031, 19.272217], [2.037575, 1.793042, 20.146986], [2.043688, -0.965903, 21.083484], [6.181069, 1.873255, 1.000368], [0.030619, 3.688166, 1.852959], [0.024316, 0.985281, 2.805672], [6.180836, 2.767198, 3.845283], [6.184929, 0.003213, 4.442326], [0.137568, 2.298514, 15.332745], [2.142232, 3.739507, 14.020645], [6.116306, 0.940717, 13.161653], [0.02851, 2.733551, 12.379773], [0.034973, 0.014192, 11.411332], [6.178135, 1.831507, 10.480004], [0.020551, 3.639933, 9.644721], [0.022201, 0.945317, 8.669311], [2.068332, 2.726061, 7.643149], [6.172781, -0.042754, 7.057828], [0.019246, 1.769868, 5.741799], [2.131292, 3.715964, 16.673059], [4.124708, 5.523283, 17.317742], [2.05943, 7.256939, 18.325822], [2.050501, 4.569132, 19.295731], [4.10545, 6.37728, 20.147921], [4.098612, 3.633327, 21.092459], [0.029062, 6.462791, 0.988264], [2.075593, 8.273567, 1.836802], [2.076948, 5.578625, 2.818172], [0.024808, 7.355758, 3.842724], [0.023791, 4.593245, 4.440772], [2.096921, 6.459463, 15.339777], [4.095651, 8.297705, 14.020886], [0.003153, 5.461553, 13.424151], [2.075481, 7.28115, 12.362708], [2.07175, 4.604235, 11.396974], [0.012129, 6.407069, 10.540673], [2.05951, 8.21631, 9.637395], [2.064618, 5.532663, 8.675363], [4.123435, 7.313845, 7.660592], [0.010459, 4.549328, 7.051956], [2.072873, 6.362005, 5.752033], [-1.385114, 0.40933, 15.34452]]}, "relaxed_by_dft_angstrom": {"symbols": ["Ag", "Ag", "Ag", "Ag", "Ag", "Ag", "Ag", "Ag", "Ag", "Ag", "Ag", "Ag", "Ag", "Ag", "Ag", "Ag", "Ag", "Ag", "Ag", "Ag", "Ag", "Ag", "Ag", "Ag", "Ag", "Ag", "Ag", "Ag", "Ag", "Ag", "Ag", "Ag", "Ag", "Ag", "Ag", "Ag", "Ag", "Ag", "Ag", "Ag", "Ag", "Ag", "Ag", "Ag", "Ag", "Ag", "Ag", "Ag", "Ag", "Ag", "Ag", "Ag", "Ag", "Ag", "Ag", "Ag", "Ag", "Ag", "Ag", "Ag", "Ag", "Ag", "Ag", "Ag", "Ag", "Ag", "Ag", "Ag", "Ag", "Ag", "Ag", "Ag", "Ag", "Ag", "Ag", "Ag", "Ag", "Ag", "Ag", "Ag", "Ag", "Ag", "Ag", "Ag", "Ag", "Ag", "Ag", "Ag", "F"], "cell": [[8.2096, 0.0, 0.0], [0.0, 9.178612, 0.0], [-2.086607, -0.99435, 21.018016]], "positions": [[4.079353, 8.262344, 16.659587], [6.091108, 0.907518, 17.496798], [4.083232, 2.693788, 18.346531], [4.073303, -0.038847, 19.297312], [6.159974, 1.796798, 20.170246], [6.158487, -0.959776, 21.065257], [2.084198, 1.869145, 0.999417], [4.131282, 3.688239, 1.848586], [4.134371, 0.988561, 2.816049], [2.080201, 2.777164, 3.855948], [2.076083, 0.011054, 4.432616], [4.063641, 1.880418, 15.343088], [6.116098, 3.669225, 14.02224], [2.048193, 0.941857, 13.424729], [4.096537, 2.715896, 12.343983], [4.08975, -0.002096, 11.385412], [2.059414, 1.825385, 10.513906], [4.116677, 3.637228, 9.637823], [4.113117, 0.945393, 8.670504], [6.173888, 2.729505, 7.646435], [2.069219, -0.03876, 7.040436], [4.128221, 1.784622, 5.746479], [6.103185, 3.644009, 16.662408], [-0.015606, 5.430796, 17.257566], [6.157763, 7.261049, 18.299834], [6.160282, 4.556916, 19.281566], [-0.007452, 6.378022, 20.125417], [-0.002373, 3.634265, 21.080085], [4.130775, 6.464248, 1.000433], [6.189945, 8.27742, 1.844258], [6.184642, 5.583109, 2.817814], [4.131602, 7.368387, 3.851288], [4.13194, 4.60255, 4.440362], [6.125705, 6.388167, 15.343236], [0.082337, 8.17121, 14.002479], [4.135378, 5.542252, 13.371027], [6.175371, 7.286609, 12.385887], [6.176152, 4.594003, 11.404982], [4.123809, 6.411454, 10.516621], [6.184757, 8.225522, 9.659697], [6.173635, 5.535687, 8.683584], [0.014476, 7.319695, 7.651361], [4.122455, 4.558975, 7.046968], [6.179173, 6.375882, 5.74841], [0.066149, 8.137236, 16.678629], [2.033924, 0.914643, 17.257788], [0.008996, 2.699492, 18.296467], [0.011232, -0.021765, 19.263957], [2.037053, 1.792016, 20.142724], [2.042759, -0.964391, 21.08122], [6.182404, 1.873264, 0.998039], [0.030304, 3.68753, 1.849611], [0.024846, 0.988993, 2.808778], [6.182753, 2.77624, 3.854693], [6.18771, 0.008445, 4.444483], [0.134673, 2.268157, 15.332075], [2.135722, 3.737873, 14.024559], [6.112485, 0.935978, 13.177318], [0.027836, 2.727341, 12.387569], [0.03272, 0.016979, 11.416188], [6.17756, 1.831275, 10.484352], [0.02013, 3.638642, 9.64691], [0.021819, 0.943609, 8.668942], [2.067227, 2.732119, 7.638825], [6.169818, -0.037003, 7.0549], [0.020753, 1.783385, 5.743398], [2.122692, 3.713655, 16.669694], [4.123336, 5.516176, 17.307891], [2.057129, 7.255267, 18.322287], [2.048886, 4.567401, 19.293619], [4.10521, 6.376927, 20.143349], [4.098151, 3.632608, 21.088482], [0.028627, 6.461439, 0.992028], [2.077579, 8.274475, 1.838154], [2.07765, 5.582551, 2.820914], [0.027412, 7.363462, 3.855586], [0.026438, 4.597802, 4.441137], [2.099765, 6.448097, 15.338971], [4.100611, 8.291278, 14.025769], [-0.001664, 5.459951, 13.429289], [2.074155, 7.282723, 12.364115], [2.069177, 4.602887, 11.397012], [0.01303, 6.409271, 10.53531], [2.058969, 8.2186, 9.639183], [2.063632, 5.534744, 8.674861], [4.122417, 7.319556, 7.656607], [0.010734, 4.556274, 7.047903], [2.076963, 6.373034, 5.751416], [-1.375286, 0.389469, 15.346613]]}}, {"cell": "clean Σ9(221) tilt boundary", "dft_version": "0.2.0", "k_mesh": [4, 4, 2], "energy_eV": -729973.9654584253, "stress_GPa": [[0.9094, 0.0, -0.0], [0.0, -0.1898, 0.0012], [-0.0, 0.0012, -0.1653]], "total_site_moment_bohr_magnetons": 0.0, "start_made_by": "relaxation in the learned potential PET-OMat", "start_angstrom": {"symbols": ["Ag", "Ag", "Ag", "Ag", "Ag", "Ag", "Ag", "Ag", "Ag", "Ag", "Ag", "Ag", "Ag", "Ag", "Ag", "Ag", "Ag", "Ag", "Ag", "Ag", "Ag", "Ag", "Ag", "Ag", "Ag", "Ag", "Ag", "Ag", "Ag", "Ag", "Ag", "Ag", "Ag", "Ag", "Ag", "Ag", "Ag", "Ag", "Ag", "Ag", "Ag", "Ag", "Ag", "Ag", "Ag", "Ag", "Ag", "Ag", "Ag", "Ag", "Ag", "Ag", "Ag", "Ag", "Ag", "Ag", "Ag", "Ag", "Ag", "Ag", "Ag", "Ag", "Ag", "Ag", "Ag", "Ag", "Ag", "Ag", "Ag", "Ag", "Ag", "Ag", "Ag", "Ag", "Ag", "Ag", "Ag", "Ag", "Ag", "Ag", "Ag", "Ag", "Ag", "Ag", "Ag", "Ag", "Ag", "Ag", "Ag", "Ag", "Ag", "Ag", "Ag", "Ag", "Ag", "Ag"], "cell": [[8.707596, 0.0, -0.0], [-0.0, 8.707596, -0.0], [0.0, -0.87076, 22.539511]], "positions": [[0.721107, 5.164327, 16.982692], [2.172373, 0.85327, 18.207372], [0.721107, 3.188183, 18.85959], [2.172373, 5.669962, 19.395938], [0.721107, -0.659623, 20.12996], [2.172373, 1.745143, 20.911504], [0.721107, 4.210205, 21.51801], [2.172373, 6.636723, 22.15543], [0.721107, 1.18628, 0.41057], [2.172373, 3.612797, 1.04799], [0.721107, 6.07786, 1.654497], [2.172373, 8.482626, 2.43604], [0.721107, 2.153041, 3.170062], [2.172373, 4.634819, 3.706411], [0.721107, 6.969732, 4.358628], [2.172373, 2.658675, 5.583309], [2.172373, 7.520952, 16.382705], [0.721107, 1.277627, 15.784224], [2.172373, 3.648886, 15.05628], [0.721107, 6.07953, 14.312937], [2.172373, -0.187838, 13.683051], [0.721107, 2.218915, 13.018023], [2.172373, 4.634779, 12.289835], [0.721107, 7.057175, 11.613167], [2.172373, 0.765828, 10.952833], [0.721107, 3.188224, 10.276165], [2.172373, 5.604088, 9.547977], [0.721107, 8.010841, 8.882949], [2.172373, 1.743473, 8.253064], [0.721107, 4.174116, 7.50972], [2.172373, 6.545376, 6.781776], [0.721107, 0.302051, 6.183296], [3.623639, 5.164327, 16.982692], [5.074905, 0.85327, 18.207372], [3.623639, 3.188183, 18.85959], [5.074905, 5.669962, 19.395938], [3.623639, -0.659623, 20.12996], [5.074905, 1.745143, 20.911504], [3.623639, 4.210205, 21.51801], [5.074905, 6.636723, 22.15543], [3.623639, 1.18628, 0.41057], [5.074905, 3.612797, 1.04799], [3.623639, 6.07786, 1.654497], [5.074905, 8.482626, 2.43604], [3.623639, 2.153041, 3.170062], [5.074905, 4.634819, 3.706411], [3.623639, 6.969732, 4.358628], [5.074905, 2.658675, 5.583309], [5.074905, 7.520952, 16.382705], [3.623639, 1.277627, 15.784224], [5.074905, 3.648886, 15.05628], [3.623639, 6.07953, 14.312937], [5.074905, -0.187838, 13.683051], [3.623639, 2.218915, 13.018023], [5.074905, 4.634779, 12.289835], [3.623639, 7.057175, 11.613167], [5.074905, 0.765828, 10.952833], [3.623639, 3.188224, 10.276165], [5.074905, 5.604088, 9.547977], [3.623639, 8.010841, 8.882949], [5.074905, 1.743473, 8.253064], [3.623639, 4.174116, 7.50972], [5.074905, 6.545376, 6.781776], [3.623639, 0.302051, 6.183296], [6.526171, 5.164327, 16.982692], [7.977437, 0.85327, 18.207372], [6.526171, 3.188183, 18.85959], [7.977437, 5.669962, 19.395938], [6.526171, -0.659623, 20.12996], [7.977437, 1.745143, 20.911504], [6.526171, 4.210205, 21.51801], [7.977437, 6.636723, 22.15543], [6.526171, 1.18628, 0.41057], [7.977437, 3.612797, 1.04799], [6.526171, 6.07786, 1.654497], [7.977437, 8.482626, 2.43604], [6.526171, 2.153041, 3.170062], [7.977437, 4.634819, 3.706411], [6.526171, 6.969732, 4.358628], [7.977437, 2.658675, 5.583309], [7.977437, 7.520952, 16.382705], [6.526171, 1.277627, 15.784224], [7.977437, 3.648886, 15.05628], [6.526171, 6.07953, 14.312937], [7.977437, -0.187838, 13.683051], [6.526171, 2.218915, 13.018023], [7.977437, 4.634779, 12.289835], [6.526171, 7.057175, 11.613167], [7.977437, 0.765828, 10.952833], [6.526171, 3.188224, 10.276165], [7.977437, 5.604088, 9.547977], [6.526171, 8.010841, 8.882949], [7.977437, 1.743473, 8.253064], [6.526171, 4.174116, 7.50972], [7.977437, 6.545376, 6.781776], [6.526171, 0.302051, 6.183296]]}, "relaxed_by_dft_angstrom": {"symbols": ["Ag", "Ag", "Ag", "Ag", "Ag", "Ag", "Ag", "Ag", "Ag", "Ag", "Ag", "Ag", "Ag", "Ag", "Ag", "Ag", "Ag", "Ag", "Ag", "Ag", "Ag", "Ag", "Ag", "Ag", "Ag", "Ag", "Ag", "Ag", "Ag", "Ag", "Ag", "Ag", "Ag", "Ag", "Ag", "Ag", "Ag", "Ag", "Ag", "Ag", "Ag", "Ag", "Ag", "Ag", "Ag", "Ag", "Ag", "Ag", "Ag", "Ag", "Ag", "Ag", "Ag", "Ag", "Ag", "Ag", "Ag", "Ag", "Ag", "Ag", "Ag", "Ag", "Ag", "Ag", "Ag", "Ag", "Ag", "Ag", "Ag", "Ag", "Ag", "Ag", "Ag", "Ag", "Ag", "Ag", "Ag", "Ag", "Ag", "Ag", "Ag", "Ag", "Ag", "Ag", "Ag", "Ag", "Ag", "Ag", "Ag", "Ag", "Ag", "Ag", "Ag", "Ag", "Ag", "Ag"], "cell": [[8.707596, 0.0, 0.0], [0.0, 8.707596, 0.0], [0.0, -0.87076, 22.539511]], "positions": [[0.721107, 5.164327, 16.982692], [2.172373, 0.85327, 18.207372], [0.721107, 3.188183, 18.85959], [2.172373, 5.669962, 19.395938], [0.721107, -0.659623, 20.12996], [2.172373, 1.745143, 20.911504], [0.721107, 4.210205, 21.51801], [2.172373, 6.636723, 22.15543], [0.721107, 1.18628, 0.41057], [2.172373, 3.612797, 1.04799], [0.721107, 6.07786, 1.654497], [2.172373, 8.482626, 2.43604], [0.721107, 2.153041, 3.170062], [2.172373, 4.634819, 3.706411], [0.721107, 6.969732, 4.358628], [2.172373, 2.658675, 5.583309], [2.172373, 7.520952, 16.382705], [0.721107, 1.277627, 15.784224], [2.172373, 3.648886, 15.05628], [0.721107, 6.07953, 14.312937], [2.172373, -0.187838, 13.683051], [0.721107, 2.218915, 13.018023], [2.172373, 4.634779, 12.289835], [0.721107, 7.057175, 11.613167], [2.172373, 0.765828, 10.952833], [0.721107, 3.188224, 10.276165], [2.172373, 5.604088, 9.547977], [0.721107, 8.010841, 8.882949], [2.172373, 1.743473, 8.253064], [0.721107, 4.174116, 7.50972], [2.172373, 6.545376, 6.781776], [0.721107, 0.302051, 6.183296], [3.623639, 5.164327, 16.982692], [5.074905, 0.85327, 18.207372], [3.623639, 3.188183, 18.85959], [5.074905, 5.669962, 19.395938], [3.623639, -0.659623, 20.12996], [5.074905, 1.745143, 20.911504], [3.623639, 4.210205, 21.51801], [5.074905, 6.636723, 22.15543], [3.623639, 1.18628, 0.41057], [5.074905, 3.612797, 1.04799], [3.623639, 6.07786, 1.654497], [5.074905, 8.482626, 2.43604], [3.623639, 2.153041, 3.170062], [5.074905, 4.634819, 3.706411], [3.623639, 6.969732, 4.358628], [5.074905, 2.658675, 5.583309], [5.074905, 7.520952, 16.382705], [3.623639, 1.277627, 15.784224], [5.074905, 3.648886, 15.05628], [3.623639, 6.07953, 14.312937], [5.074905, -0.187838, 13.683051], [3.623639, 2.218915, 13.018023], [5.074905, 4.634779, 12.289835], [3.623639, 7.057175, 11.613167], [5.074905, 0.765828, 10.952833], [3.623639, 3.188224, 10.276165], [5.074905, 5.604088, 9.547977], [3.623639, 8.010841, 8.882949], [5.074905, 1.743473, 8.253064], [3.623639, 4.174116, 7.50972], [5.074905, 6.545376, 6.781776], [3.623639, 0.302051, 6.183296], [6.526171, 5.164327, 16.982692], [7.977437, 0.85327, 18.207372], [6.526171, 3.188183, 18.85959], [7.977437, 5.669962, 19.395938], [6.526171, -0.659623, 20.12996], [7.977437, 1.745143, 20.911504], [6.526171, 4.210205, 21.51801], [7.977437, 6.636723, 22.15543], [6.526171, 1.18628, 0.41057], [7.977437, 3.612797, 1.04799], [6.526171, 6.07786, 1.654497], [7.977437, 8.482626, 2.43604], [6.526171, 2.153041, 3.170062], [7.977437, 4.634819, 3.706411], [6.526171, 6.969732, 4.358628], [7.977437, 2.658675, 5.583309], [7.977437, 7.520952, 16.382705], [6.526171, 1.277627, 15.784224], [7.977437, 3.648886, 15.05628], [6.526171, 6.07953, 14.312937], [7.977437, -0.187838, 13.683051], [6.526171, 2.218915, 13.018023], [7.977437, 4.634779, 12.289835], [6.526171, 7.057175, 11.613167], [7.977437, 0.765828, 10.952833], [6.526171, 3.188224, 10.276165], [7.977437, 5.604088, 9.547977], [6.526171, 8.010841, 8.882949], [7.977437, 1.743473, 8.253064], [6.526171, 4.174116, 7.50972], [7.977437, 6.545376, 6.781776], [6.526171, 0.302051, 6.183296]]}}, {"cell": "Σ9(221) tilt boundary with one F", "site": "interstitial, with like sites only 2.89 Å apart, 8 neighbours at 2.33–2.71 Å and the next at 3.60", "energy_from_the_grain_eV": -0.878, "k_mesh": [4, 4, 2], "energy_eV": -730783.1469061712, "stress_GPa": [[0.5438, -0.0, -0.0], [-0.0, -0.6441, -0.025], [-0.0, -0.025, -0.6324]], "total_site_moment_bohr_magnetons": 0.0, "start_made_by": "relaxation in the learned potential PET-OMat", "start_angstrom": {"symbols": ["Ag", "Ag", "Ag", "Ag", "Ag", "Ag", "Ag", "Ag", "Ag", "Ag", "Ag", "Ag", "Ag", "Ag", "Ag", "Ag", "Ag", "Ag", "Ag", "Ag", "Ag", "Ag", "Ag", "Ag", "Ag", "Ag", "Ag", "Ag", "Ag", "Ag", "Ag", "Ag", "Ag", "Ag", "Ag", "Ag", "Ag", "Ag", "Ag", "Ag", "Ag", "Ag", "Ag", "Ag", "Ag", "Ag", "Ag", "Ag", "Ag", "Ag", "Ag", "Ag", "Ag", "Ag", "Ag", "Ag", "Ag", "Ag", "Ag", "Ag", "Ag", "Ag", "Ag", "Ag", "Ag", "Ag", "Ag", "Ag", "Ag", "Ag", "Ag", "Ag", "Ag", "Ag", "Ag", "Ag", "Ag", "Ag", "Ag", "Ag", "Ag", "Ag", "Ag", "Ag", "Ag", "Ag", "Ag", "Ag", "Ag", "Ag", "Ag", "Ag", "Ag", "Ag", "Ag", "Ag", "F"], "cell": [[8.707596, 0.0, 0.0], [0.0, 8.707596, 0.0], [0.0, -0.87076, 22.539511]], "positions": [[0.750786, 5.196887, 16.997585], [2.163715, 0.856572, 18.218006], [0.776891, 3.216713, 18.987378], [2.180662, 5.688357, 19.418432], [0.733242, -0.654381, 20.180436], [2.178811, 1.741146, 20.947547], [0.718171, 4.228656, 21.571747], [2.176574, 6.642937, 22.185519], [0.722468, 1.190415, 0.446071], [2.174157, 3.618208, 1.074664], [0.722116, 6.084604, 1.685656], [2.175482, 8.486702, 2.461952], [0.723049, 2.156504, 3.189107], [2.17371, 4.636457, 3.727314], [0.723483, 6.969126, 4.372522], [2.175174, 2.658354, 5.591811], [2.184926, 7.523222, 16.387022], [0.749311, 1.21445, 15.719845], [2.172702, 3.649663, 15.037217], [0.736432, 6.101236, 14.296743], [2.183192, -0.18996, 13.665357], [0.732168, 2.209562, 12.972635], [2.172215, 4.63694, 12.281885], [0.725979, 7.0654, 11.592189], [2.178034, 0.763499, 10.936734], [0.725013, 3.191268, 10.252135], [2.172666, 5.604624, 9.54409], [0.723766, 8.013856, 8.869369], [2.175708, 1.743395, 8.249365], [0.722339, 4.178738, 7.499018], [2.173584, 6.545631, 6.786166], [0.723218, 0.305599, 6.178338], [3.624113, 5.149324, 16.987769], [5.084511, 0.856572, 18.218006], [3.624113, 3.185973, 18.880884], [5.067564, 5.688357, 19.418432], [3.624113, -0.650019, 20.152751], [5.069415, 1.741146, 20.947547], [3.624113, 4.215655, 21.540279], [5.071651, 6.642937, 22.185519], [3.624113, 1.190733, 0.437724], [5.074069, 3.618208, 1.074664], [3.624113, 6.080928, 1.673805], [5.072744, 8.486702, 2.461952], [3.624113, 2.15469, 3.187116], [5.074516, 4.636457, 3.727314], [3.624113, 6.965538, 4.371406], [5.073051, 2.658354, 5.591811], [5.0633, 7.523222, 16.387022], [3.624113, 1.288745, 15.798233], [5.075524, 3.649663, 15.037217], [3.624113, 6.079446, 14.31507], [5.065034, -0.18996, 13.665357], [3.624113, 2.218514, 13.009391], [5.076011, 4.63694, 12.281885], [3.624113, 7.052129, 11.609859], [5.070191, 0.763499, 10.936734], [3.624113, 3.190263, 10.274253], [5.07556, 5.604624, 9.54409], [3.624113, 8.007526, 8.877981], [5.072518, 1.743395, 8.249365], [3.624113, 4.176016, 7.511656], [5.074642, 6.545631, 6.786166], [3.624113, 0.301712, 6.181264], [6.49744, 5.196887, 16.997585], [7.977911, 0.756773, 18.271395], [6.471335, 3.216713, 18.987378], [7.977911, 5.694864, 19.421202], [6.514984, -0.654381, 20.180436], [7.977911, 1.747224, 20.954238], [6.530055, 4.228656, 21.571747], [7.977911, 6.648458, 22.196319], [6.525758, 1.190415, 0.446071], [7.977911, 3.61747, 1.084593], [6.52611, 6.084604, 1.685656], [7.977911, 8.490782, 2.470642], [6.525177, 2.156504, 3.189107], [7.977911, 4.639618, 3.735183], [6.524742, 6.969126, 4.372522], [7.977911, 2.656063, 5.589601], [7.977911, 7.509652, 16.357453], [6.498915, 1.21445, 15.719845], [7.977911, 3.730357, 14.848021], [6.511794, 6.101236, 14.296743], [7.977911, -0.188867, 13.646377], [6.516058, 2.209562, 12.972635], [7.977911, 4.65887, 12.229928], [6.522247, 7.0654, 11.592189], [7.977911, 0.766312, 10.925641], [6.523212, 3.191268, 10.252135], [7.977911, 5.610469, 9.528301], [6.52446, 8.013856, 8.869369], [7.977911, 1.744553, 8.243572], [6.525887, 4.178738, 7.499018], [7.977911, 6.548858, 6.7825], [6.525008, 0.305599, 6.178338], [7.977911, 2.947634, 17.053623]]}, "relaxed_by_dft_angstrom": {"symbols": ["Ag", "Ag", "Ag", "Ag", "Ag", "Ag", "Ag", "Ag", "Ag", "Ag", "Ag", "Ag", "Ag", "Ag", "Ag", "Ag", "Ag", "Ag", "Ag", "Ag", "Ag", "Ag", "Ag", "Ag", "Ag", "Ag", "Ag", "Ag", "Ag", "Ag", "Ag", "Ag", "Ag", "Ag", "Ag", "Ag", "Ag", "Ag", "Ag", "Ag", "Ag", "Ag", "Ag", "Ag", "Ag", "Ag", "Ag", "Ag", "Ag", "Ag", "Ag", "Ag", "Ag", "Ag", "Ag", "Ag", "Ag", "Ag", "Ag", "Ag", "Ag", "Ag", "Ag", "Ag", "Ag", "Ag", "Ag", "Ag", "Ag", "Ag", "Ag", "Ag", "Ag", "Ag", "Ag", "Ag", "Ag", "Ag", "Ag", "Ag", "Ag", "Ag", "Ag", "Ag", "Ag", "Ag", "Ag", "Ag", "Ag", "Ag", "Ag", "Ag", "Ag", "Ag", "Ag", "Ag", "F"], "cell": [[8.707596, 0.0, 0.0], [0.0, 8.707596, 0.0], [0.0, -0.87076, 22.539511]], "positions": [[0.751298, 5.195101, 16.999147], [2.161003, 0.853513, 18.225436], [0.780537, 3.220357, 18.971757], [2.179918, 5.69886, 19.411923], [0.732013, -0.656833, 20.1756], [2.179428, 1.74634, 20.940155], [0.717482, 4.233984, 21.55981], [2.175828, 6.644517, 22.190682], [0.720992, 1.192935, 0.438788], [2.17404, 3.620021, 1.074597], [0.722023, 6.080453, 1.686209], [2.175365, 8.489969, 2.466093], [0.723575, 2.147705, 3.187659], [2.173741, 4.632325, 3.736285], [0.723409, 6.964287, 4.367385], [2.174106, 2.654482, 5.590148], [2.186689, 7.524907, 16.405591], [0.751776, 1.213169, 15.728651], [2.172643, 3.644394, 15.049297], [0.735212, 6.102559, 14.309314], [2.183658, -0.188024, 13.674069], [0.730769, 2.213247, 12.98047], [2.172113, 4.637744, 12.288817], [0.725255, 7.06765, 11.596674], [2.176301, 0.766686, 10.937834], [0.7249, 3.193554, 10.248686], [2.172855, 5.604194, 9.544749], [0.723305, 8.011552, 8.865124], [2.175441, 1.738379, 8.244635], [0.721924, 4.182367, 7.488961], [2.173352, 6.540815, 6.78038], [0.722654, 0.302027, 6.16489], [3.624113, 5.149893, 16.985063], [5.087223, 0.853513, 18.225436], [3.624113, 3.185461, 18.859954], [5.068308, 5.69886, 19.411923], [3.624113, -0.655955, 20.144855], [5.068797, 1.74634, 20.940155], [3.624113, 4.219625, 21.529762], [5.072398, 6.644517, 22.190682], [3.624113, 1.193022, 0.431114], [5.074186, 3.620021, 1.074597], [3.624113, 6.07771, 1.675604], [5.072861, 8.489969, 2.466093], [3.624113, 2.14721, 3.18651], [5.074485, 4.632325, 3.736285], [3.624113, 6.96074, 4.366019], [5.07412, 2.654482, 5.590148], [5.061536, 7.524907, 16.405591], [3.624113, 1.298979, 15.810944], [5.075583, 3.644394, 15.049297], [3.624113, 6.082526, 14.319356], [5.064568, -0.188024, 13.674069], [3.624113, 2.222249, 13.0088], [5.076113, 4.637744, 12.288817], [3.624113, 7.05628, 11.609369], [5.071924, 0.766686, 10.937834], [3.624113, 3.193402, 10.265058], [5.075371, 5.604194, 9.544749], [3.624113, 8.006883, 8.873129], [5.072785, 1.738379, 8.244635], [3.624113, 4.179424, 7.498328], [5.074874, 6.540815, 6.78038], [3.624113, 0.298401, 6.166626], [6.496928, 5.195101, 16.999147], [7.977911, 0.761451, 18.277131], [6.467689, 3.220357, 18.971757], [7.977911, 5.704164, 19.414865], [6.516213, -0.656833, 20.1756], [7.977911, 1.755032, 20.940904], [6.530744, 4.233984, 21.55981], [7.977911, 6.649681, 22.20047], [6.527234, 1.192935, 0.438788], [7.977911, 3.617237, 1.082067], [6.526203, 6.080453, 1.686209], [7.977911, 8.493161, 2.474538], [6.524651, 2.147705, 3.187659], [7.977911, 4.634807, 3.741169], [6.524817, 6.964287, 4.367385], [7.977911, 2.653028, 5.587694], [7.977911, 7.51013, 16.382158], [6.49645, 1.213169, 15.728651], [7.977911, 3.728322, 14.867407], [6.513014, 6.102559, 14.309314], [7.977911, -0.187439, 13.659313], [6.517457, 2.213247, 12.98047], [7.977911, 4.658438, 12.241766], [6.522971, 7.06765, 11.596674], [7.977911, 0.769049, 10.928031], [6.523326, 3.193554, 10.248686], [7.977911, 5.608439, 9.533395], [6.52492, 8.011552, 8.865124], [7.977911, 1.741595, 8.239634], [6.526302, 4.182367, 7.488961], [7.977911, 6.544969, 6.778406], [6.525572, 0.302027, 6.16489], [7.977911, 2.930633, 17.056669]]}}, {"cell": "Σ9(221) tilt boundary with one F", "site": "in place of one Ag, 0.7 Å from site 1, with like sites only 2.90 Å apart, 3 neighbours at 2.33–2.43 Å and the next at 2.77", "energy_from_the_grain_eV": -0.61, "k_mesh": [4, 4, 2], "energy_eV": -723178.93109263, "stress_GPa": [[0.9978, -0.0, -0.0], [-0.0, 0.1845, -0.2283], [-0.0, -0.2283, 0.4523]], "total_site_moment_bohr_magnetons": 0.0, "start_made_by": "relaxation in the learned potential PET-OMat", "start_angstrom": {"symbols": ["Ag", "Ag", "Ag", "Ag", "Ag", "Ag", "Ag", "Ag", "Ag", "Ag", "Ag", "Ag", "Ag", "Ag", "Ag", "F", "Ag", "Ag", "Ag", "Ag", "Ag", "Ag", "Ag", "Ag", "Ag", "Ag", "Ag", "Ag", "Ag", "Ag", "Ag", "Ag", "Ag", "Ag", "Ag", "Ag", "Ag", "Ag", "Ag", "Ag", "Ag", "Ag", "Ag", "Ag", "Ag", "Ag", "Ag", "Ag", "Ag", "Ag", "Ag", "Ag", "Ag", "Ag", "Ag", "Ag", "Ag", "Ag", "Ag", "Ag", "Ag", "Ag", "Ag", "Ag", "Ag", "Ag", "Ag", "Ag", "Ag", "Ag", "Ag", "Ag", "Ag", "Ag", "Ag", "Ag", "Ag", "Ag", "Ag", "Ag", "Ag", "Ag", "Ag", "Ag", "Ag", "Ag", "Ag", "Ag", "Ag", "Ag", "Ag", "Ag", "Ag", "Ag", "Ag", "Ag"], "cell": [[8.707596, 0.0, 0.0], [0.0, 8.707596, 0.0], [0.0, -0.87076, 22.539511]], "positions": [[0.72305, 5.163858, 16.992216], [2.173317, 0.826871, 18.222273], [0.723562, 3.165084, 18.865337], [2.173317, 5.634634, 19.420463], [0.72409, -0.693847, 20.147484], [2.173317, 1.713894, 20.936478], [0.726187, 4.162385, 21.544263], [2.173317, 6.593814, 22.184219], [0.724066, 1.144368, 0.430991], [2.173317, 3.552533, 1.11293], [0.740951, 6.016302, 1.690291], [2.173317, 8.445115, 2.467024], [0.711657, 2.07526, 3.225936], [2.173317, 4.509847, 3.802926], [0.732425, 6.915228, 4.38131], [2.173317, 3.264201, 5.794473], [2.173317, 7.521873, 16.36767], [0.722671, 1.288004, 15.790881], [2.173317, 3.661042, 15.050181], [0.722862, 6.09115, 14.304641], [2.173317, -0.163047, 13.675034], [0.723763, 2.24356, 13.003714], [2.173317, 4.66023, 12.270467], [0.723091, 7.096403, 11.603744], [2.173317, 0.80762, 10.928783], [0.730195, 3.219173, 10.240152], [2.173317, 5.65769, 9.540165], [0.721032, 8.079763, 8.859745], [2.173317, 1.783259, 8.166346], [0.70454, 4.237694, 7.504654], [2.173317, 6.653894, 6.814853], [0.737597, 0.377201, 6.084004], [3.623584, 5.163858, 16.992216], [5.074436, 0.824092, 18.2198], [3.623071, 3.165084, 18.865337], [5.07429, 5.632336, 19.416725], [3.622544, -0.693847, 20.147484], [5.074324, 1.707076, 20.921099], [3.620446, 4.162385, 21.544263], [5.06617, 6.591214, 22.175922], [3.622567, 1.144368, 0.430991], [5.07542, 3.558604, 1.060475], [3.605683, 6.016302, 1.690291], [5.073539, 8.430097, 2.454595], [3.634976, 2.07526, 3.225936], [5.079537, 4.604635, 3.680681], [3.614208, 6.915228, 4.38131], [5.085617, 2.69198, 5.592714], [5.075555, 7.519442, 16.370512], [3.623962, 1.288004, 15.790881], [5.074538, 3.661207, 15.051127], [3.623771, 6.09115, 14.304641], [5.07715, -0.166204, 13.681829], [3.62287, 2.24356, 13.003714], [5.071789, 4.656814, 12.275113], [3.623543, 7.096403, 11.603744], [5.078197, 0.801059, 10.948623], [3.616439, 3.219173, 10.240152], [5.068606, 5.645345, 9.54244], [3.625602, 8.079763, 8.859745], [5.067583, 1.772662, 8.231441], [3.642094, 4.237694, 7.504654], [5.0766, 6.603194, 6.795437], [3.609037, 0.377201, 6.084004], [6.527115, 5.164536, 16.991592], [7.979793, 0.824092, 18.2198], [6.527115, 3.162293, 18.857761], [7.97994, 5.632336, 19.416725], [6.527115, -0.700385, 20.145268], [7.979906, 1.707076, 20.921099], [6.527115, 4.165202, 21.528431], [7.98806, 6.591214, 22.175922], [6.527115, 1.136486, 0.423071], [7.97881, 3.558604, 1.060475], [6.527115, 6.044202, 1.651304], [7.98069, 8.430097, 2.454595], [6.527115, 2.105041, 3.199765], [7.974693, 4.604635, 3.680681], [6.527115, 6.929804, 4.374545], [7.968613, 2.69198, 5.592714], [7.978675, 7.519442, 16.370512], [6.527115, 1.289891, 15.796253], [7.979691, 3.661207, 15.051127], [6.527115, 6.088171, 14.306744], [7.977079, -0.166204, 13.681829], [6.527115, 2.243245, 13.014622], [7.982441, 4.656814, 12.275113], [6.527115, 7.081003, 11.608252], [7.976033, 0.801059, 10.948623], [6.527115, 3.217971, 10.263605], [7.985623, 5.645345, 9.54244], [6.527115, 8.052571, 8.883967], [7.986646, 1.772662, 8.231441], [6.527115, 4.214838, 7.509115], [7.97763, 6.603194, 6.795437], [6.527115, 0.329563, 6.152429]]}, "relaxed_by_dft_angstrom": {"symbols": ["Ag", "Ag", "Ag", "Ag", "Ag", "Ag", "Ag", "Ag", "Ag", "Ag", "Ag", "Ag", "Ag", "Ag", "Ag", "F", "Ag", "Ag", "Ag", "Ag", "Ag", "Ag", "Ag", "Ag", "Ag", "Ag", "Ag", "Ag", "Ag", "Ag", "Ag", "Ag", "Ag", "Ag", "Ag", "Ag", "Ag", "Ag", "Ag", "Ag", "Ag", "Ag", "Ag", "Ag", "Ag", "Ag", "Ag", "Ag", "Ag", "Ag", "Ag", "Ag", "Ag", "Ag", "Ag", "Ag", "Ag", "Ag", "Ag", "Ag", "Ag", "Ag", "Ag", "Ag", "Ag", "Ag", "Ag", "Ag", "Ag", "Ag", "Ag", "Ag", "Ag", "Ag", "Ag", "Ag", "Ag", "Ag", "Ag", "Ag", "Ag", "Ag", "Ag", "Ag", "Ag", "Ag", "Ag", "Ag", "Ag", "Ag", "Ag", "Ag", "Ag", "Ag", "Ag", "Ag"], "cell": [[8.707596, 0.0, 0.0], [0.0, 8.707596, 0.0], [0.0, -0.87076, 22.539511]], "positions": [[0.725076, 5.170818, 16.994397], [2.173317, 0.829395, 18.227314], [0.722731, 3.169358, 18.854853], [2.173317, 5.640255, 19.424354], [0.724001, -0.697519, 20.144284], [2.173317, 1.717639, 20.936493], [0.726735, 4.159016, 21.545851], [2.173317, 6.591588, 22.191482], [0.723955, 1.143283, 0.428829], [2.173317, 3.542987, 1.134997], [0.743521, 6.0089, 1.698827], [2.173317, 8.448458, 2.472489], [0.714999, 2.059047, 3.245465], [2.173317, 4.491796, 3.830224], [0.732696, 6.910654, 4.378652], [2.173317, 3.279894, 5.815489], [2.173317, 7.529784, 16.37481], [0.721667, 1.296383, 15.797053], [2.173317, 3.656749, 15.05934], [0.723062, 6.093825, 14.305815], [2.173317, -0.16063, 13.67691], [0.722531, 2.243842, 13.000841], [2.173317, 4.657012, 12.273118], [0.722365, 7.094057, 11.599969], [2.173317, 0.804928, 10.922416], [0.732123, 3.216987, 10.227494], [2.173317, 5.654908, 9.532612], [0.720864, 8.080175, 8.845088], [2.173317, 1.779487, 8.14931], [0.703016, 4.241956, 7.491513], [2.173317, 6.656224, 6.806392], [0.747342, 0.392587, 6.050821], [3.621557, 5.170818, 16.994397], [5.073581, 0.824308, 18.226747], [3.623902, 3.169358, 18.854853], [5.074341, 5.641821, 19.41974], [3.622632, -0.697519, 20.144284], [5.075635, 1.710076, 20.918717], [3.619899, 4.159016, 21.545851], [5.065249, 6.590069, 22.183922], [3.622679, 1.143283, 0.428829], [5.075533, 3.549429, 1.072164], [3.603113, 6.0089, 1.698827], [5.073358, 8.430312, 2.460952], [3.631635, 2.059047, 3.245465], [5.07744, 4.601, 3.690268], [3.613938, 6.910654, 4.378652], [5.082894, 2.697584, 5.594106], [5.074356, 7.525773, 16.379841], [3.624967, 1.296383, 15.797053], [5.07438, 3.660601, 15.062705], [3.623572, 6.093825, 14.305815], [5.077884, -0.164763, 13.686559], [3.624102, 2.243842, 13.000841], [5.072081, 4.651217, 12.278001], [3.624269, 7.094057, 11.599969], [5.078754, 0.79816, 10.944272], [3.61451, 3.216987, 10.227494], [5.069859, 5.642036, 9.53955], [3.62577, 8.080175, 8.845088], [5.06708, 1.770122, 8.22241], [3.643618, 4.241956, 7.491513], [5.074889, 6.607805, 6.789442], [3.599292, 0.392587, 6.050821], [6.527115, 5.174138, 16.995801], [7.980648, 0.824308, 18.226747], [6.527115, 3.165357, 18.84536], [7.979889, 5.641821, 19.41974], [6.527115, -0.704086, 20.144066], [7.978595, 1.710076, 20.918717], [6.527115, 4.164154, 21.526448], [7.988981, 6.590069, 22.183922], [6.527115, 1.133786, 0.420442], [7.978697, 3.549429, 1.072164], [6.527115, 6.036256, 1.655353], [7.980871, 8.430312, 2.460952], [6.527115, 2.092142, 3.206904], [7.97679, 4.601, 3.690268], [6.527115, 6.921678, 4.371226], [7.971336, 2.697584, 5.594106], [7.979873, 7.525773, 16.379841], [6.527115, 1.299048, 15.805283], [7.97985, 3.660601, 15.062705], [6.527115, 6.09094, 14.310648], [7.976346, -0.164763, 13.686559], [6.527115, 2.242829, 13.015194], [7.982149, 4.651217, 12.278001], [6.527115, 7.078648, 11.609175], [7.975476, 0.79816, 10.944272], [6.527115, 3.215161, 10.252084], [7.984371, 5.642036, 9.53955], [6.527115, 8.05405, 8.873292], [7.987149, 1.770122, 8.22241], [6.527115, 4.223771, 7.491846], [7.97934, 6.607805, 6.789442], [6.527115, 0.331987, 6.127634]]}}, {"cell": "Σ9(221) tilt boundary with one F", "site": "in place of one Ag, 0.4 Å from site 2, with like sites only 2.90 Å apart, 3 neighbours at 2.32–2.48 Å and the next at 2.93", "energy_from_the_grain_eV": -0.609, "k_mesh": [4, 4, 2], "energy_eV": -723178.9335357146, "stress_GPa": [[1.0872, -0.0, -0.0], [-0.0, 0.2563, -0.2894], [-0.0, -0.2894, 0.3968]], "total_site_moment_bohr_magnetons": 0.0, "start_made_by": "relaxation in the learned potential PET-OMat", "start_angstrom": {"symbols": ["Ag", "Ag", "Ag", "Ag", "Ag", "Ag", "Ag", "Ag", "Ag", "Ag", "Ag", "Ag", "Ag", "Ag", "Ag", "Ag", "Ag", "Ag", "Ag", "Ag", "Ag", "Ag", "Ag", "Ag", "Ag", "Ag", "Ag", "Ag", "Ag", "Ag", "Ag", "Ag", "Ag", "Ag", "Ag", "Ag", "Ag", "Ag", "Ag", "Ag", "Ag", "Ag", "Ag", "Ag", "Ag", "Ag", "Ag", "Ag", "Ag", "Ag", "Ag", "Ag", "Ag", "Ag", "Ag", "Ag", "Ag", "Ag", "Ag", "Ag", "Ag", "Ag", "Ag", "Ag", "Ag", "Ag", "F", "Ag", "Ag", "Ag", "Ag", "Ag", "Ag", "Ag", "Ag", "Ag", "Ag", "Ag", "Ag", "Ag", "Ag", "Ag", "Ag", "Ag", "Ag", "Ag", "Ag", "Ag", "Ag", "Ag", "Ag", "Ag", "Ag", "Ag", "Ag", "Ag"], "cell": [[8.707596, 0.0, 0.0], [0.0, 8.707596, 0.0], [0.0, -0.87076, 22.539511]], "positions": [[0.73153, 5.11132, 16.967839], [2.173317, 0.976017, 18.181589], [0.710258, 3.270819, 18.934062], [2.173317, 5.760621, 19.369452], [0.722771, -0.544825, 20.099476], [2.173317, 1.828511, 20.924356], [0.714616, 4.298713, 21.529619], [2.173317, 6.724037, 22.132857], [0.723089, 1.251745, 0.402947], [2.173317, 3.685107, 1.060995], [0.728177, 6.142555, 1.65963], [2.173317, 8.545848, 2.435853], [0.71761, 2.21223, 3.152608], [2.173317, 4.679203, 3.739985], [0.718016, 7.02396, 4.351832], [2.173317, 2.650386, 5.577654], [2.173317, 7.499773, 16.461464], [0.708705, 1.184438, 15.762358], [2.173317, 3.566615, 15.065565], [0.721481, 6.040128, 14.352199], [2.173317, -0.255415, 13.697561], [0.720871, 2.150393, 13.016038], [2.173317, 4.588332, 12.320417], [0.722752, 7.004219, 11.628599], [2.173317, 0.716021, 10.955644], [0.719509, 3.15637, 10.298662], [2.173317, 5.568477, 9.55859], [0.72064, 7.975183, 8.891063], [2.173317, 1.730319, 8.269395], [0.72124, 4.155109, 7.518534], [2.173317, 6.526378, 6.771681], [0.720178, 0.304616, 6.215698], [3.615105, 5.11132, 16.967839], [5.083709, 0.990649, 18.189247], [3.636377, 3.270819, 18.934062], [5.055222, 5.793472, 19.364528], [3.623864, -0.544825, 20.099476], [5.085586, 1.822646, 20.913048], [3.632018, 4.298713, 21.529619], [5.077842, 6.701118, 22.12859], [3.623546, 1.251745, 0.402947], [5.083717, 3.689807, 1.02978], [3.618457, 6.142555, 1.65963], [5.078041, 8.536142, 2.411353], [3.629024, 2.21223, 3.152608], [5.077585, 4.676597, 3.711522], [3.628618, 7.02396, 4.351832], [5.078713, 2.659354, 5.575284], [5.107609, 7.441509, 16.570819], [3.637929, 1.184438, 15.762358], [5.070622, 3.569478, 15.05883], [3.625153, 6.040128, 14.352199], [5.076247, -0.284023, 13.714627], [3.625763, 2.150393, 13.016038], [5.080246, 4.594172, 12.328801], [3.623882, 7.004219, 11.628599], [5.077682, 0.710877, 10.964984], [3.627125, 3.15637, 10.298662], [5.077704, 5.570407, 9.564299], [3.625994, 7.975183, 8.891063], [5.077208, 1.727933, 8.269534], [3.625394, 4.155109, 7.518534], [5.077732, 6.526342, 6.771344], [3.626457, 0.304616, 6.215698], [6.527115, 4.922005, 17.10503], [7.970522, 0.990649, 18.189247], [6.527115, 3.028094, 18.520047], [7.999008, 5.793472, 19.364528], [6.527115, -0.57076, 20.093524], [7.968645, 1.822646, 20.913048], [6.527115, 4.280577, 21.410971], [7.976388, 6.701118, 22.12859], [6.527115, 1.246781, 0.385561], [7.970513, 3.689807, 1.02978], [6.527115, 6.130905, 1.628774], [7.976189, 8.536142, 2.411353], [6.527115, 2.209245, 3.14247], [7.976645, 4.676597, 3.711522], [6.527115, 7.020746, 4.340856], [7.975517, 2.659354, 5.575284], [7.946621, 7.441509, 16.570819], [6.527115, 1.155083, 15.734977], [7.983608, 3.569478, 15.05883], [6.527115, 6.009436, 14.443556], [7.977983, -0.284023, 13.714627], [6.527115, 2.148253, 13.019443], [7.973985, 4.594172, 12.328801], [6.527115, 6.996368, 11.657564], [7.976548, 0.710877, 10.964984], [6.527115, 3.154228, 10.302185], [7.976527, 5.570407, 9.564299], [6.527115, 7.973881, 8.898963], [7.977023, 1.727933, 8.269534], [6.527115, 4.155099, 7.522398], [7.976499, 6.526342, 6.771344], [6.527115, 0.301118, 6.211909]]}, "relaxed_by_dft_angstrom": {"symbols": ["Ag", "Ag", "Ag", "Ag", "Ag", "Ag", "Ag", "Ag", "Ag", "Ag", "Ag", "Ag", "Ag", "Ag", "Ag", "Ag", "Ag", "Ag", "Ag", "Ag", "Ag", "Ag", "Ag", "Ag", "Ag", "Ag", "Ag", "Ag", "Ag", "Ag", "Ag", "Ag", "Ag", "Ag", "Ag", "Ag", "Ag", "Ag", "Ag", "Ag", "Ag", "Ag", "Ag", "Ag", "Ag", "Ag", "Ag", "Ag", "Ag", "Ag", "Ag", "Ag", "Ag", "Ag", "Ag", "Ag", "Ag", "Ag", "Ag", "Ag", "Ag", "Ag", "Ag", "Ag", "Ag", "Ag", "F", "Ag", "Ag", "Ag", "Ag", "Ag", "Ag", "Ag", "Ag", "Ag", "Ag", "Ag", "Ag", "Ag", "Ag", "Ag", "Ag", "Ag", "Ag", "Ag", "Ag", "Ag", "Ag", "Ag", "Ag", "Ag", "Ag", "Ag", "Ag", "Ag"], "cell": [[8.707596, 0.0, 0.0], [0.0, 8.707596, 0.0], [0.0, -0.87076, 22.539511]], "positions": [[0.728677, 5.112452, 16.970245], [2.173317, 0.98415, 18.179082], [0.703756, 3.275696, 18.925641], [2.173317, 5.779718, 19.360063], [0.719946, -0.541152, 20.088369], [2.173317, 1.834594, 20.916949], [0.712623, 4.303339, 21.521132], [2.173317, 6.72556, 22.13227], [0.723634, 1.253799, 0.395864], [2.173317, 3.688519, 1.055745], [0.728968, 6.142976, 1.656602], [2.173317, 8.552026, 2.444156], [0.717988, 2.207929, 3.149199], [2.173317, 4.675161, 3.746541], [0.718591, 7.014553, 4.344273], [2.173317, 2.647919, 5.574248], [2.173317, 7.496858, 16.484028], [0.707528, 1.177464, 15.763949], [2.173317, 3.558199, 15.084815], [0.721322, 6.044581, 14.360068], [2.173317, -0.253863, 13.702026], [0.720411, 2.154801, 13.017487], [2.173317, 4.589775, 12.330837], [0.723944, 7.007525, 11.627655], [2.173317, 0.717725, 10.952025], [0.719929, 3.15909, 10.294615], [2.173317, 5.567153, 9.559524], [0.720907, 7.972429, 8.880102], [2.173317, 1.725114, 8.262343], [0.720902, 4.157169, 7.508365], [2.173317, 6.516803, 6.761281], [0.720248, 0.300508, 6.194081], [3.617957, 5.112452, 16.970245], [5.087185, 1.005448, 18.189107], [3.642878, 3.275696, 18.925641], [5.056759, 5.795293, 19.375713], [3.626688, -0.541152, 20.088369], [5.089187, 1.831263, 20.905961], [3.634011, 4.303339, 21.521132], [5.079015, 6.706804, 22.134275], [3.623, 1.253799, 0.395864], [5.084589, 3.692317, 1.028609], [3.617666, 6.142976, 1.656602], [5.076602, 8.542951, 2.418563], [3.628646, 2.207929, 3.149199], [5.0762, 4.672604, 3.715999], [3.628043, 7.014553, 4.344273], [5.078554, 2.656312, 5.572479], [5.112059, 7.438402, 16.605477], [3.639106, 1.177464, 15.763949], [5.069557, 3.563491, 15.075922], [3.625312, 6.044581, 14.360068], [5.076302, -0.285775, 13.722725], [3.626224, 2.154801, 13.017487], [5.082051, 4.597068, 12.340947], [3.62269, 7.007525, 11.627655], [5.077762, 0.71217, 10.964764], [3.626705, 3.15909, 10.294615], [5.076565, 5.569386, 9.568371], [3.625727, 7.972429, 8.880102], [5.076894, 1.722403, 8.264152], [3.625732, 4.157169, 7.508365], [5.077153, 6.519198, 6.762516], [3.626386, 0.300508, 6.194081], [6.527115, 4.895568, 17.137781], [7.967045, 1.005448, 18.189107], [6.527115, 3.0053, 18.486977], [7.997471, 5.795293, 19.375713], [6.527115, -0.570875, 20.083665], [7.965043, 1.831263, 20.905961], [6.527115, 4.283999, 21.408539], [7.975216, 6.706804, 22.134275], [6.527115, 1.25167, 0.378764], [7.969641, 3.692317, 1.028609], [6.527115, 6.131799, 1.630335], [7.977628, 8.542951, 2.418563], [6.527115, 2.201134, 3.141716], [7.978031, 4.672604, 3.715999], [6.527115, 7.016003, 4.333075], [7.975676, 2.656312, 5.572479], [7.942172, 7.438402, 16.605477], [6.527115, 1.153717, 15.735381], [7.984673, 3.563491, 15.075922], [6.527115, 6.008032, 14.477317], [7.977928, -0.285775, 13.722725], [6.527115, 2.151985, 13.021399], [7.97218, 4.597068, 12.340947], [6.527115, 6.996859, 11.665806], [7.976468, 0.71217, 10.964764], [6.527115, 3.15697, 10.297541], [7.977665, 5.569386, 9.568371], [6.527115, 7.969248, 8.894659], [7.977337, 1.722403, 8.264152], [6.527115, 4.160067, 7.512981], [7.977077, 6.519198, 6.762516], [6.527115, 0.296319, 6.198474]]}}, {"cell": "clean Σ5(100) twist boundary", "dft_version": "0.2.0", "k_mesh": [4, 4, 2], "energy_eV": -760389.0121489483, "stress_GPa": [[1.06, -0.0286, 0.0035], [-0.0286, 1.1029, 0.0017], [0.0035, 0.0017, 0.3469]], "total_site_moment_bohr_magnetons": 0.0, "start_made_by": "relaxation in the learned potential PET-OMat", "start_angstrom": {"symbols": ["Ag", "Ag", "Ag", "Ag", "Ag", "Ag", "Ag", "Ag", "Ag", "Ag", "Ag", "Ag", "Ag", "Ag", "Ag", "Ag", "Ag", "Ag", "Ag", "Ag", "Ag", "Ag", "Ag", "Ag", "Ag", "Ag", "Ag", "Ag", "Ag", "Ag", "Ag", "Ag", "Ag", "Ag", "Ag", "Ag", "Ag", "Ag", "Ag", "Ag", "Ag", "Ag", "Ag", "Ag", "Ag", "Ag", "Ag", "Ag", "Ag", "Ag", "Ag", "Ag", "Ag", "Ag", "Ag", "Ag", "Ag", "Ag", "Ag", "Ag", "Ag", "Ag", "Ag", "Ag", "Ag", "Ag", "Ag", "Ag", "Ag", "Ag", "Ag", "Ag", "Ag", "Ag", "Ag", "Ag", "Ag", "Ag", "Ag", "Ag", "Ag", "Ag", "Ag", "Ag", "Ag", "Ag", "Ag", "Ag", "Ag", "Ag", "Ag", "Ag", "Ag", "Ag", "Ag", "Ag", "Ag", "Ag", "Ag", "Ag"], "cell": [[8.707596, -2.902532, 0.0], [2.902532, 8.707596, 0.0], [2.322026, 1.161013, 21.199068]], "positions": [[11.021211, 4.079211, 16.88076], [5.206446, 4.1582, 17.155065], [5.296016, 6.994522, 17.153913], [2.237293, 1.16633, 17.154943], [11.03289, 1.100667, 17.155405], [12.455213, 5.500447, 19.139728], [6.668747, 5.534104, 19.210138], [9.589259, 2.657854, 19.149111], [3.795747, 2.606174, 19.139265], [3.732892, 5.552141, 19.139755], [-0.008127, 0.016319, 0.010571], [8.709951, 0.014754, 0.010355], [8.705249, 2.922838, 0.026208], [5.210651, 4.075877, 21.194002], [2.883923, 5.822948, 0.010787], [1.460686, 1.498269, 2.080482], [10.183007, 1.446574, 2.080454], [10.120153, 4.392542, 2.080945], [4.32664, 4.340861, 2.071099], [7.247153, 1.464612, 2.010072], [2.894688, 2.919504, 4.33945], [2.883009, 5.898048, 4.064805], [11.678606, 5.832385, 4.065267], [8.619883, 0.004194, 4.066297], [8.709453, 2.840515, 4.065145], [4.288993, 7.327638, 14.664679], [9.570921, -0.274099, 14.938984], [9.044216, 3.734495, 14.664339], [11.366513, 2.102775, 14.664801], [4.868726, 3.152712, 14.665831], [9.279566, 1.719918, 12.680479], [2.859581, 2.92118, 12.670633], [11.018485, 4.080808, 12.609606], [4.670999, 5.236505, 12.680016], [12.765568, 6.440314, 12.679989], [11.311748, 2.048092, 10.610105], [4.931215, 3.218429, 10.609889], [4.352328, 7.274881, 10.625742], [9.563571, -0.276166, 10.594468], [8.984685, 3.780286, 10.610321], [4.636334, 5.278797, 8.539731], [1.150331, 0.558401, 8.540221], [9.2449, 1.762211, 8.540194], [2.897414, 2.917907, 8.610604], [11.056318, 4.077535, 8.549577], [9.626907, -0.328923, 6.555531], [9.047174, 3.846004, 6.554378], [2.549387, 4.89594, 6.555409], [4.871683, 3.26422, 6.555871], [4.344979, 7.272814, 6.281226], [5.216147, 1.176679, 16.88076], [11.01151, 7.060732, 17.155065], [8.198548, 1.189458, 17.153913], [8.042357, 4.068862, 17.154943], [8.130358, 6.905731, 17.155405], [6.650149, 2.597915, 19.139728], [9.571279, -0.27096, 19.210138], [6.686728, 8.462918, 19.149111], [9.600811, 5.508705, 19.139265], [6.635424, -0.252923, 19.139755], [5.796937, 2.918851, 0.010571], [5.807419, 5.819818, 0.010355], [2.900185, 0.020306, 0.026208], [11.015715, 6.978409, 21.194002], [5.786455, 0.017884, 0.010787], [7.26575, 4.400801, 2.080482], [7.280476, 7.251638, 2.080454], [4.315089, 1.49001, 2.080945], [7.229172, -1.464203, 2.071099], [4.344621, 7.269675, 2.010072], [8.699752, 5.822036, 4.33945], [5.785541, 0.092984, 4.064805], [5.873543, 2.929853, 4.065267], [5.717351, 5.809258, 4.066297], [2.904389, -0.062016, 4.065145], [7.191525, 1.522574, 14.664679], [6.668389, 5.530965, 14.938984], [3.239152, 0.831964, 14.664339], [8.463981, 7.907839, 14.664801], [10.673789, 6.055243, 14.665831], [6.377034, 7.524982, 12.680479], [8.664645, 5.823712, 12.670633], [5.213421, 1.178276, 12.609606], [7.573531, -0.568559, 12.680016], [6.960504, 3.537782, 12.679989], [5.506684, -0.85444, 10.610105], [10.736278, 6.120961, 10.609889], [7.25486, 1.469817, 10.625742], [6.661039, 5.528898, 10.594468], [3.179621, 0.877754, 10.610321], [7.538866, -0.526266, 8.539731], [6.955395, 3.460933, 8.540221], [6.342368, 7.567275, 8.540194], [8.702478, 5.820439, 8.610604], [5.251254, 1.175003, 8.549577], [6.724375, 5.476141, 6.555531], [3.24211, 0.943472, 6.554378], [5.451919, -0.909124, 6.555409], [10.676747, 6.166752, 6.555871], [7.247511, 1.46775, 6.281226]]}, "relaxed_by_dft_angstrom": {"symbols": ["Ag", "Ag", "Ag", "Ag", "Ag", "Ag", "Ag", "Ag", "Ag", "Ag", "Ag", "Ag", "Ag", "Ag", "Ag", "Ag", "Ag", "Ag", "Ag", "Ag", "Ag", "Ag", "Ag", "Ag", "Ag", "Ag", "Ag", "Ag", "Ag", "Ag", "Ag", "Ag", "Ag", "Ag", "Ag", "Ag", "Ag", "Ag", "Ag", "Ag", "Ag", "Ag", "Ag", "Ag", "Ag", "Ag", "Ag", "Ag", "Ag", "Ag", "Ag", "Ag", "Ag", "Ag", "Ag", "Ag", "Ag", "Ag", "Ag", "Ag", "Ag", "Ag", "Ag", "Ag", "Ag", "Ag", "Ag", "Ag", "Ag", "Ag", "Ag", "Ag", "Ag", "Ag", "Ag", "Ag", "Ag", "Ag", "Ag", "Ag", "Ag", "Ag", "Ag", "Ag", "Ag", "Ag", "Ag", "Ag", "Ag", "Ag", "Ag", "Ag", "Ag", "Ag", "Ag", "Ag", "Ag", "Ag", "Ag", "Ag"], "cell": [[8.707596, -2.902532, 0.0], [2.902532, 8.707596, 0.0], [2.322026, 1.161013, 21.199068]], "positions": [[11.021211, 4.079211, 16.88076], [5.206446, 4.1582, 17.155065], [5.296016, 6.994522, 17.153913], [2.237293, 1.16633, 17.154943], [11.03289, 1.100667, 17.155405], [12.455213, 5.500447, 19.139728], [6.668747, 5.534104, 19.210138], [9.58926, 2.657854, 19.149111], [3.795747, 2.606173, 19.139265], [3.732892, 5.552141, 19.139755], [-0.008127, 0.016319, 0.010571], [8.709951, 0.014754, 0.010355], [8.705249, 2.922838, 0.026208], [5.210651, 4.075877, 21.194002], [2.883923, 5.822948, 0.010787], [1.460686, 1.498269, 2.080482], [10.183007, 1.446574, 2.080455], [10.120153, 4.392542, 2.080945], [4.32664, 4.340861, 2.071099], [7.247153, 1.464611, 2.010072], [2.894688, 2.919504, 4.33945], [2.883009, 5.898048, 4.064805], [11.678607, 5.832385, 4.065267], [8.619883, 0.004194, 4.066297], [8.709453, 2.840515, 4.065145], [4.288993, 7.327638, 14.664679], [9.570921, -0.274099, 14.938984], [9.044217, 3.734495, 14.664339], [11.366513, 2.102775, 14.664801], [4.868726, 3.152711, 14.665831], [9.279566, 1.719918, 12.680479], [2.859581, 2.92118, 12.670633], [11.018485, 4.080808, 12.609606], [4.670999, 5.236505, 12.680016], [12.765568, 6.440314, 12.679989], [11.311748, 2.048092, 10.610105], [4.931215, 3.218429, 10.609889], [4.352328, 7.274881, 10.625742], [9.563571, -0.276166, 10.594468], [8.984685, 3.780286, 10.610321], [4.636334, 5.278797, 8.539731], [1.150331, 0.558401, 8.540221], [9.2449, 1.762211, 8.540194], [2.897414, 2.917907, 8.610604], [11.056318, 4.077535, 8.549577], [9.626907, -0.328923, 6.555531], [9.047174, 3.846004, 6.554379], [2.549387, 4.89594, 6.555409], [4.871683, 3.26422, 6.555871], [4.344979, 7.272814, 6.281226], [5.216147, 1.176679, 16.88076], [11.01151, 7.060732, 17.155065], [8.198548, 1.189458, 17.153913], [8.042357, 4.068862, 17.154943], [8.130358, 6.905731, 17.155405], [6.650149, 2.597915, 19.139728], [9.571279, -0.27096, 19.210138], [6.686728, 8.462918, 19.149111], [9.600811, 5.508705, 19.139265], [6.635424, -0.252923, 19.139755], [5.796937, 2.918851, 0.010571], [5.807419, 5.819818, 0.010355], [2.900185, 0.020306, 0.026208], [11.015715, 6.978409, 21.194002], [5.786455, 0.017884, 0.010787], [7.26575, 4.400801, 2.080482], [7.280475, 7.251638, 2.080455], [4.315089, 1.49001, 2.080945], [7.229172, -1.464203, 2.071099], [4.344621, 7.269675, 2.010072], [8.699752, 5.822036, 4.33945], [5.785541, 0.092984, 4.064805], [5.873543, 2.929853, 4.065267], [5.717351, 5.809258, 4.066297], [2.904389, -0.062017, 4.065145], [7.191525, 1.522574, 14.664679], [6.668389, 5.530965, 14.938984], [3.239153, 0.831963, 14.664339], [8.463981, 7.907839, 14.664801], [10.67379, 6.055243, 14.665831], [6.377034, 7.524982, 12.680479], [8.664645, 5.823712, 12.670633], [5.213421, 1.178276, 12.609606], [7.573531, -0.568559, 12.680016], [6.960504, 3.537782, 12.679989], [5.506684, -0.85444, 10.610105], [10.736279, 6.120961, 10.609889], [7.25486, 1.469817, 10.625742], [6.661039, 5.528898, 10.594468], [3.179621, 0.877754, 10.610321], [7.538866, -0.526267, 8.539731], [6.955395, 3.460933, 8.540221], [6.342368, 7.567275, 8.540194], [8.702478, 5.820439, 8.610604], [5.251254, 1.175003, 8.549577], [6.724375, 5.476141, 6.555531], [3.24211, 0.943472, 6.554379], [5.451919, -0.909124, 6.555409], [10.676747, 6.166752, 6.555871], [7.247511, 1.46775, 6.281226]]}}, {"cell": "Σ5(100) twist boundary with one F", "site": "interstitial, 6 neighbours at 2.36–2.63 Å and the next at 3.17", "energy_from_the_grain_eV": -0.733, "k_mesh": [4, 4, 2], "energy_eV": -761198.0505595432, "stress_GPa": [[0.2771, 0.0379, -0.0294], [0.0379, 0.414, 0.0018], [-0.0294, 0.0018, -0.0614]], "total_site_moment_bohr_magnetons": 0.0, "start_made_by": "relaxation in the learned potential PET-OMat", "start_angstrom": {"symbols": ["Ag", "Ag", "Ag", "Ag", "Ag", "Ag", "Ag", "Ag", "Ag", "Ag", "Ag", "Ag", "Ag", "Ag", "Ag", "Ag", "Ag", "Ag", "Ag", "Ag", "Ag", "Ag", "Ag", "Ag", "Ag", "Ag", "Ag", "Ag", "Ag", "Ag", "Ag", "Ag", "Ag", "Ag", "Ag", "Ag", "Ag", "Ag", "Ag", "Ag", "Ag", "Ag", "Ag", "Ag", "Ag", "Ag", "Ag", "Ag", "Ag", "Ag", "Ag", "Ag", "Ag", "Ag", "Ag", "Ag", "Ag", "Ag", "Ag", "Ag", "Ag", "Ag", "Ag", "Ag", "Ag", "Ag", "Ag", "Ag", "Ag", "Ag", "Ag", "Ag", "Ag", "Ag", "Ag", "Ag", "Ag", "Ag", "Ag", "Ag", "Ag", "Ag", "Ag", "Ag", "Ag", "Ag", "Ag", "Ag", "Ag", "Ag", "Ag", "Ag", "Ag", "Ag", "Ag", "Ag", "Ag", "Ag", "Ag", "Ag", "F"], "cell": [[8.707596, -2.902532, 0.0], [2.902532, 8.707596, 0.0], [2.322026, 1.161013, 21.199068]], "positions": [[11.00746, 3.957087, 16.936579], [5.373267, 4.09429, 17.235463], [5.203083, 6.857733, 17.23366], [1.071818, 0.592199, 16.667075], [11.316062, 0.830059, 17.090732], [12.465062, 5.450878, 19.247663], [6.699435, 5.551475, 19.31388], [9.671811, 2.689249, 19.215617], [3.894505, 2.608545, 19.288438], [3.763953, 5.475152, 19.20282], [-0.019466, 0.044367, 0.041452], [8.714819, -0.013395, 0.029683], [8.726775, 2.922134, 0.090893], [5.264467, 4.071741, 21.270602], [2.894673, 5.811088, 0.103736], [1.483448, 1.496675, 2.125007], [10.204641, 1.436741, 2.126525], [10.145381, 4.402393, 2.137326], [4.361828, 4.338587, 2.123702], [7.278631, 1.460052, 2.057395], [2.907512, 2.915146, 4.380591], [2.91541, 5.89312, 4.100518], [11.708271, 5.837852, 4.122632], [8.64776, 0.009601, 4.10736], [8.744732, 2.834863, 4.111424], [4.288323, 7.26478, 14.681636], [9.585727, -0.218229, 14.766918], [8.965073, 3.721296, 14.684323], [11.28364, 2.100354, 14.681862], [4.838311, 3.190403, 14.719708], [9.244979, 1.736595, 12.641955], [2.857423, 2.918506, 12.677162], [10.983796, 4.079787, 12.637307], [4.628644, 5.236358, 12.69978], [12.74961, 6.415158, 12.710499], [11.286073, 2.046951, 10.625749], [4.899252, 3.210991, 10.626224], [4.325504, 7.268665, 10.653556], [9.537874, -0.294386, 10.623217], [8.947864, 3.778375, 10.622734], [4.605546, 5.271014, 8.562064], [1.120386, 0.544961, 8.571253], [9.213254, 1.748611, 8.579079], [2.868451, 2.912589, 8.63917], [11.030101, 4.067143, 8.573946], [9.601175, -0.343246, 6.601094], [9.01091, 3.837975, 6.601943], [2.509124, 4.888847, 6.579957], [4.840606, 3.250039, 6.587532], [4.332801, 7.261673, 6.313826], [5.641358, 1.260885, 16.902475], [10.481444, 7.943179, 16.723654], [8.740784, 1.699575, 16.833084], [8.137927, 4.317859, 17.218966], [7.956337, 7.050334, 17.246411], [6.805379, 2.611691, 19.179197], [9.510828, -0.300231, 19.02645], [6.641955, 8.431131, 19.307281], [9.672018, 5.619143, 19.147642], [6.619763, -0.218013, 19.249312], [5.853175, 2.929299, 0.063822], [5.849142, 5.819285, 0.09189], [2.948984, 0.028097, 0.105907], [11.061338, 7.004059, 21.226531], [5.85063, 0.012611, 0.041602], [7.30628, 4.406524, 2.134713], [7.322681, 7.260543, 2.1263], [4.357789, 1.495126, 2.139663], [7.258334, -1.462443, 2.133519], [4.362077, 7.286062, 2.055321], [8.713188, 5.81872, 4.386536], [5.817089, 0.097566, 4.116035], [5.910608, 2.94228, 4.120382], [5.745168, 5.822915, 4.093143], [2.936893, -0.060878, 4.102968], [7.169539, 1.463983, 14.594804], [6.645544, 5.540348, 14.963859], [3.195977, 0.859191, 14.746761], [8.402134, 7.86925, 14.677747], [10.650389, 6.0034, 14.740085], [6.350166, 7.528255, 12.717516], [8.639564, 5.798166, 12.701548], [5.15159, 1.172473, 12.648352], [7.527376, -0.616742, 12.672782], [6.906157, 3.53348, 12.69259], [5.468356, -0.868126, 10.639376], [10.709669, 6.102134, 10.631061], [7.206995, 1.453892, 10.6553], [6.62659, 5.525428, 10.624948], [3.151559, 0.865777, 10.624215], [7.5072, -0.539091, 8.573335], [6.920846, 3.449014, 8.571635], [6.31284, 7.55287, 8.568295], [8.670882, 5.815701, 8.64098], [5.223311, 1.161141, 8.574244], [6.696536, 5.458833, 6.58976], [3.206781, 0.933772, 6.596656], [5.416277, -0.92067, 6.585161], [10.648905, 6.154647, 6.591494], [7.236587, 1.456516, 6.323679], [3.284422, 1.18804, 17.293116]]}, "relaxed_by_dft_angstrom": {"symbols": ["Ag", "Ag", "Ag", "Ag", "Ag", "Ag", "Ag", "Ag", "Ag", "Ag", "Ag", "Ag", "Ag", "Ag", "Ag", "Ag", "Ag", "Ag", "Ag", "Ag", "Ag", "Ag", "Ag", "Ag", "Ag", "Ag", "Ag", "Ag", "Ag", "Ag", "Ag", "Ag", "Ag", "Ag", "Ag", "Ag", "Ag", "Ag", "Ag", "Ag", "Ag", "Ag", "Ag", "Ag", "Ag", "Ag", "Ag", "Ag", "Ag", "Ag", "Ag", "Ag", "Ag", "Ag", "Ag", "Ag", "Ag", "Ag", "Ag", "Ag", "Ag", "Ag", "Ag", "Ag", "Ag", "Ag", "Ag", "Ag", "Ag", "Ag", "Ag", "Ag", "Ag", "Ag", "Ag", "Ag", "Ag", "Ag", "Ag", "Ag", "Ag", "Ag", "Ag", "Ag", "Ag", "Ag", "Ag", "Ag", "Ag", "Ag", "Ag", "Ag", "Ag", "Ag", "Ag", "Ag", "Ag", "Ag", "Ag", "Ag", "F"], "cell": [[8.707596, -2.902532, 0.0], [2.902532, 8.707596, 0.0], [2.322026, 1.161013, 21.199068]], "positions": [[11.006893, 3.978889, 16.94171], [5.362419, 4.097151, 17.228344], [5.205092, 6.864431, 17.235169], [1.08549, 0.611066, 16.67403], [11.316167, 0.789016, 17.068095], [12.460902, 5.454776, 19.248634], [6.693423, 5.55391, 19.316306], [9.662659, 2.692415, 19.22334], [3.885614, 2.610582, 19.289276], [3.753934, 5.471351, 19.190717], [-0.020757, 0.045734, 0.043535], [8.715054, -0.014565, 0.032474], [8.728213, 2.920148, 0.092198], [5.264336, 4.071441, 21.272076], [2.887534, 5.812793, 0.099144], [1.484818, 1.494543, 2.129358], [10.204162, 1.434401, 2.127243], [10.144462, 4.403559, 2.14004], [4.359814, 4.339504, 2.117668], [7.280297, 1.458036, 2.054776], [2.910022, 2.915009, 4.382322], [2.914666, 5.886989, 4.099658], [11.705239, 5.835085, 4.124154], [8.652547, 0.008114, 4.108184], [8.744961, 2.83831, 4.109067], [4.29295, 7.267481, 14.687047], [9.592852, -0.218409, 14.762843], [8.967907, 3.730714, 14.683679], [11.288146, 2.103463, 14.687838], [4.837977, 3.190033, 14.717751], [9.245348, 1.738246, 12.644575], [2.858439, 2.916159, 12.673001], [10.985632, 4.079589, 12.637209], [4.625876, 5.236949, 12.698831], [12.752739, 6.412976, 12.712086], [11.285714, 2.044343, 10.626347], [4.900526, 3.211572, 10.625652], [4.324124, 7.266301, 10.651679], [9.537739, -0.295499, 10.625273], [8.948734, 3.776658, 10.62442], [4.606475, 5.269258, 8.563182], [1.122089, 0.544455, 8.571469], [9.214383, 1.746281, 8.578984], [2.868592, 2.910634, 8.639481], [11.027839, 4.067493, 8.577182], [9.598446, -0.342896, 6.598892], [9.013929, 3.833445, 6.597986], [2.512932, 4.891415, 6.580384], [4.847671, 3.251591, 6.583853], [4.334032, 7.258058, 6.307535], [5.62475, 1.260642, 16.896637], [10.483867, 7.94716, 16.728326], [8.753702, 1.701547, 16.830702], [8.130139, 4.314649, 17.217956], [7.958192, 7.050599, 17.247103], [6.79278, 2.611832, 19.176736], [9.514005, -0.298219, 19.030502], [6.639239, 8.438064, 19.304892], [9.66729, 5.617588, 19.148543], [6.617671, -0.219694, 19.249949], [5.852371, 2.930998, 0.064057], [5.845456, 5.819903, 0.090749], [2.944719, 0.028731, 0.104468], [11.058538, 7.005262, 21.228344], [5.845742, 0.015288, 0.041311], [7.303909, 4.405091, 2.130916], [7.321261, 7.25992, 2.126966], [4.360287, 1.491954, 2.140267], [7.257968, -1.461255, 2.135673], [4.360359, 7.284161, 2.055241], [8.712141, 5.817209, 4.387918], [5.818167, 0.093466, 4.116795], [5.907153, 2.940581, 4.116508], [5.746959, 5.817615, 4.092526], [2.938778, -0.060865, 4.102916], [7.169639, 1.470845, 14.603448], [6.64658, 5.542286, 14.967746], [3.202386, 0.859643, 14.756418], [8.404821, 7.867123, 14.679539], [10.658713, 6.00977, 14.741929], [6.350394, 7.528501, 12.721232], [8.643389, 5.79907, 12.699224], [5.15327, 1.171769, 12.647979], [7.528473, -0.611462, 12.672917], [6.906429, 3.532167, 12.692881], [5.468135, -0.868193, 10.640855], [10.709934, 6.104481, 10.63297], [7.206514, 1.455316, 10.651816], [6.626188, 5.524887, 10.628613], [3.152473, 0.861598, 10.62363], [7.506647, -0.540529, 8.574196], [6.924021, 3.451991, 8.570248], [6.314627, 7.550818, 8.567692], [8.670408, 5.814277, 8.642878], [5.221554, 1.163764, 8.574873], [6.697181, 5.461361, 6.586409], [3.20963, 0.93224, 6.592482], [5.422317, -0.916017, 6.585431], [10.652459, 6.151614, 6.590462], [7.239032, 1.460905, 6.316896], [3.287435, 1.166393, 17.301912]]}}, {"cell": "Σ5(100) twist boundary with one F", "site": "in place of one Ag, 0.5 Å from site 1, with like sites only 2.71 Å apart, 9 neighbours at 2.37–3.11 Å and the next at 3.54", "energy_from_the_grain_eV": -0.686, "k_mesh": [4, 4, 2], "energy_eV": -753594.0658968237, "stress_GPa": [[1.402, -0.0377, -0.3033], [-0.0377, 1.4246, 0.0711], [-0.3033, 0.0711, 0.6969]], "total_site_moment_bohr_magnetons": 0.0, "start_made_by": "relaxation in the learned potential PET-OMat", "start_angstrom": {"symbols": ["Ag", "Ag", "Ag", "F", "Ag", "Ag", "Ag", "Ag", "Ag", "Ag", "Ag", "Ag", "Ag", "Ag", "Ag", "Ag", "Ag", "Ag", "Ag", "Ag", "Ag", "Ag", "Ag", "Ag", "Ag", "Ag", "Ag", "Ag", "Ag", "Ag", "Ag", "Ag", "Ag", "Ag", "Ag", "Ag", "Ag", "Ag", "Ag", "Ag", "Ag", "Ag", "Ag", "Ag", "Ag", "Ag", "Ag", "Ag", "Ag", "Ag", "Ag", "Ag", "Ag", "Ag", "Ag", "Ag", "Ag", "Ag", "Ag", "Ag", "Ag", "Ag", "Ag", "Ag", "Ag", "Ag", "Ag", "Ag", "Ag", "Ag", "Ag", "Ag", "Ag", "Ag", "Ag", "Ag", "Ag", "Ag", "Ag", "Ag", "Ag", "Ag", "Ag", "Ag", "Ag", "Ag", "Ag", "Ag", "Ag", "Ag", "Ag", "Ag", "Ag", "Ag", "Ag", "Ag", "Ag", "Ag", "Ag", "Ag"], "cell": [[8.707596, -2.902532, 0.0], [2.902532, 8.707596, 0.0], [2.322026, 1.161013, 21.199068]], "positions": [[11.093048, 4.033985, 16.905683], [5.379221, 4.101489, 17.182461], [5.437275, 6.953129, 17.110158], [2.554186, 0.780773, 17.186575], [11.217629, 0.836591, 17.043419], [12.647635, 5.452917, 19.139756], [6.826043, 5.525526, 19.188725], [9.751163, 2.570458, 19.116156], [3.94133, 2.569622, 19.164679], [3.865025, 5.496429, 19.084056], [0.148699, -0.032753, 0.000668], [8.86186, -0.027138, 0.009465], [8.861475, 2.867303, 0.002306], [5.364072, 4.045933, 21.186589], [3.038448, 5.783017, -0.006789], [1.607321, 1.443312, 2.085487], [10.319398, 1.414742, 2.065555], [10.258603, 4.346826, 2.091066], [4.47468, 4.29735, 2.044459], [7.383272, 1.445035, 2.006111], [2.959648, 2.89281, 4.320365], [3.043233, 5.841977, 4.048246], [11.78472, 5.805596, 4.097442], [8.749723, -0.027286, 4.031213], [8.86097, 2.791302, 4.109434], [4.134061, 7.345163, 14.699798], [9.38401, -0.190104, 14.833852], [8.890842, 3.803218, 14.623854], [11.154912, 2.147684, 14.667064], [4.670706, 3.218247, 14.733675], [9.110038, 1.789953, 12.653766], [2.704925, 2.964794, 12.698709], [10.871812, 4.157269, 12.628609], [4.514373, 5.293991, 12.707863], [12.596986, 6.494962, 12.730269], [11.169367, 2.108783, 10.632877], [4.776147, 3.274242, 10.629415], [4.202965, 7.337931, 10.64303], [9.412977, -0.222058, 10.612244], [8.833699, 3.851109, 10.620573], [4.488193, 5.327765, 8.545951], [1.003544, 0.612262, 8.563284], [9.111041, 1.821739, 8.570893], [2.770764, 2.988038, 8.6165], [10.918412, 4.133515, 8.551314], [9.499058, -0.26817, 6.600503], [8.885923, 3.90639, 6.584129], [2.38972, 4.95556, 6.525721], [4.768632, 3.318812, 6.529201], [4.273453, 7.291528, 6.304893], [5.344005, 1.168329, 16.939376], [11.350316, 6.994962, 17.151646], [8.348817, 1.150966, 17.109709], [8.185944, 4.025661, 17.198866], [8.369936, 6.839323, 17.097832], [6.800322, 2.539072, 19.148385], [9.748293, -0.305777, 19.203377], [6.885596, 8.406897, 19.138452], [9.789324, 5.460524, 19.12455], [6.83136, -0.321425, 19.095004], [5.950373, 2.874478, -0.023123], [5.974674, 5.774988, -0.002551], [3.055877, -0.030179, 0.012782], [11.180283, 6.930125, 21.179937], [5.93434, -0.025134, 0.009891], [7.412837, 4.343617, 2.071463], [7.418072, 7.213764, 2.063444], [4.452554, 1.450798, 2.082023], [7.372886, -1.513247, 2.059449], [4.482504, 7.242869, 2.013129], [8.762202, 5.793811, 4.322158], [5.942438, 0.044232, 4.045038], [5.977816, 2.904864, 4.090539], [5.850232, 5.771677, 4.030799], [3.060113, -0.115032, 4.10433], [7.048598, 1.60641, 14.707247], [6.592832, 5.562669, 14.920383], [2.982692, 0.941787, 14.854196], [8.230109, 8.014427, 14.672967], [10.465607, 6.130829, 14.739552], [6.190821, 7.628643, 12.730186], [8.501588, 5.904165, 12.676583], [5.017605, 1.256998, 12.673587], [7.38654, -0.503543, 12.700703], [6.784725, 3.590452, 12.692895], [5.34174, -0.779598, 10.635492], [10.586162, 6.186205, 10.631252], [7.083241, 1.52326, 10.644094], [6.504922, 5.6008, 10.620143], [3.024623, 0.943519, 10.62379], [7.386898, -0.477277, 8.547531], [6.807864, 3.516444, 8.569595], [6.209007, 7.629181, 8.56143], [8.573881, 5.894869, 8.622331], [5.110629, 1.23158, 8.54084], [6.599869, 5.535155, 6.600083], [3.078966, 1.004592, 6.574919], [5.294681, -0.850644, 6.521397], [10.571512, 6.218898, 6.532598], [7.176588, 1.490468, 6.305956]]}, "relaxed_by_dft_angstrom": {"symbols": ["Ag", "Ag", "Ag", "F", "Ag", "Ag", "Ag", "Ag", "Ag", "Ag", "Ag", "Ag", "Ag", "Ag", "Ag", "Ag", "Ag", "Ag", "Ag", "Ag", "Ag", "Ag", "Ag", "Ag", "Ag", "Ag", "Ag", "Ag", "Ag", "Ag", "Ag", "Ag", "Ag", "Ag", "Ag", "Ag", "Ag", "Ag", "Ag", "Ag", "Ag", "Ag", "Ag", "Ag", "Ag", "Ag", "Ag", "Ag", "Ag", "Ag", "Ag", "Ag", "Ag", "Ag", "Ag", "Ag", "Ag", "Ag", "Ag", "Ag", "Ag", "Ag", "Ag", "Ag", "Ag", "Ag", "Ag", "Ag", "Ag", "Ag", "Ag", "Ag", "Ag", "Ag", "Ag", "Ag", "Ag", "Ag", "Ag", "Ag", "Ag", "Ag", "Ag", "Ag", "Ag", "Ag", "Ag", "Ag", "Ag", "Ag", "Ag", "Ag", "Ag", "Ag", "Ag", "Ag", "Ag", "Ag", "Ag", "Ag"], "cell": [[8.707596, -2.902532, 0.0], [2.902532, 8.707596, 0.0], [2.322026, 1.161013, 21.199068]], "positions": [[11.089489, 4.035656, 16.90463], [5.36698, 4.113566, 17.175944], [5.444806, 6.972703, 17.103071], [2.556528, 0.770085, 17.202352], [11.213399, 0.788335, 17.02594], [12.652897, 5.459236, 19.140928], [6.824821, 5.532485, 19.189138], [9.74914, 2.566525, 19.115395], [3.936538, 2.57211, 19.167005], [3.861597, 5.503115, 19.073304], [0.14993, -0.032619, 0.005438], [8.866089, -0.027254, 0.009614], [8.862437, 2.867672, 0.001944], [5.364608, 4.047348, 21.188303], [3.034419, 5.786047, -0.007137], [1.611278, 1.440565, 2.085277], [10.321218, 1.414707, 2.06857], [10.258908, 4.347645, 2.096122], [4.473347, 4.298703, 2.040945], [7.387926, 1.445344, 2.000854], [2.963035, 2.888606, 4.32122], [3.045828, 5.837878, 4.051293], [11.785854, 5.806599, 4.097583], [8.758527, -0.027671, 4.030106], [8.861723, 2.793724, 4.108745], [4.132785, 7.344055, 14.701614], [9.383303, -0.190973, 14.832429], [8.891587, 3.808052, 14.624647], [11.154393, 2.144183, 14.675152], [4.666528, 3.21144, 14.735035], [9.11157, 1.79152, 12.65495], [2.703754, 2.961529, 12.696853], [10.873163, 4.156086, 12.626007], [4.512662, 5.291964, 12.709706], [12.599834, 6.492871, 12.732741], [11.169589, 2.1075, 10.633046], [4.775488, 3.275513, 10.630143], [4.203318, 7.336411, 10.640968], [9.411395, -0.223505, 10.613354], [8.833107, 3.848919, 10.622909], [4.485271, 5.326064, 8.545902], [1.004, 0.612819, 8.562638], [9.10901, 1.818964, 8.574793], [2.768073, 2.987589, 8.617303], [10.913222, 4.133752, 8.556667], [9.488859, -0.266307, 6.599153], [8.883337, 3.901232, 6.582231], [2.388614, 4.957084, 6.527005], [4.772835, 3.317677, 6.52465], [4.274828, 7.287458, 6.298991], [5.325819, 1.178248, 16.936951], [11.37335, 6.993798, 17.144026], [8.34871, 1.153572, 17.107369], [8.181695, 4.028085, 17.197033], [8.376314, 6.848421, 17.101428], [6.792767, 2.54428, 19.145258], [9.746323, -0.308546, 19.209373], [6.884354, 8.413665, 19.143032], [9.795478, 5.460114, 19.120922], [6.83432, -0.319115, 19.086044], [5.950596, 2.874007, -0.026687], [5.977296, 5.773743, -0.002031], [3.057023, -0.031248, 0.012651], [11.180073, 6.934006, 21.183395], [5.931386, -0.02242, 0.010657], [7.412061, 4.340511, 2.067342], [7.420343, 7.211179, 2.067785], [4.457974, 1.447268, 2.08078], [7.375672, -1.508657, 2.058292], [4.48614, 7.23931, 2.013673], [8.764537, 5.79106, 4.324302], [5.949477, 0.041774, 4.046245], [5.976833, 2.904456, 4.086979], [5.857013, 5.766536, 4.031074], [3.065971, -0.114782, 4.104152], [7.049344, 1.610564, 14.715402], [6.591668, 5.56413, 14.919158], [2.968555, 0.941236, 14.877672], [8.22944, 8.017412, 14.675608], [10.471675, 6.139055, 14.73703], [6.190158, 7.630984, 12.73542], [8.503671, 5.904033, 12.672779], [5.016302, 1.256896, 12.673618], [7.385024, -0.49983, 12.700363], [6.785781, 3.587826, 12.691729], [5.340817, -0.779575, 10.636479], [10.587035, 6.188954, 10.630588], [7.081399, 1.523193, 10.641531], [6.503413, 5.599635, 10.621537], [3.024749, 0.941297, 10.623155], [7.382923, -0.478812, 8.547365], [6.808491, 3.518981, 8.570315], [6.209247, 7.626434, 8.560691], [8.57203, 5.893955, 8.62527], [5.106345, 1.233935, 8.5421], [6.597301, 5.536179, 6.598785], [3.074689, 1.003195, 6.572782], [5.297336, -0.846177, 6.519889], [10.57317, 6.213029, 6.530413], [7.174113, 1.493217, 6.30233]]}}, {"cell": "Σ5(100) twist boundary with one F", "site": "interstitial, 10 neighbours at 2.37–3.23 Å and the next at 4.18", "energy_from_the_grain_eV": -0.652, "k_mesh": [4, 4, 2], "energy_eV": -761197.9694807323, "stress_GPa": [[0.5083, -0.0373, -0.0764], [-0.0373, 0.5003, -0.2467], [-0.0764, -0.2467, -0.06]], "total_site_moment_bohr_magnetons": 0.0, "start_made_by": "relaxation in the learned potential PET-OMat", "start_angstrom": {"symbols": ["Ag", "Ag", "Ag", "Ag", "Ag", "Ag", "Ag", "Ag", "Ag", "Ag", "Ag", "Ag", "Ag", "Ag", "Ag", "Ag", "Ag", "Ag", "Ag", "Ag", "Ag", "Ag", "Ag", "Ag", "Ag", "Ag", "Ag", "Ag", "Ag", "Ag", "Ag", "Ag", "Ag", "Ag", "Ag", "Ag", "Ag", "Ag", "Ag", "Ag", "Ag", "Ag", "Ag", "Ag", "Ag", "Ag", "Ag", "Ag", "Ag", "Ag", "Ag", "Ag", "Ag", "Ag", "Ag", "Ag", "Ag", "Ag", "Ag", "Ag", "Ag", "Ag", "Ag", "Ag", "Ag", "Ag", "Ag", "Ag", "Ag", "Ag", "Ag", "Ag", "Ag", "Ag", "Ag", "Ag", "Ag", "Ag", "Ag", "Ag", "Ag", "Ag", "Ag", "Ag", "Ag", "Ag", "Ag", "Ag", "Ag", "Ag", "Ag", "Ag", "Ag", "Ag", "Ag", "Ag", "Ag", "Ag", "Ag", "Ag", "F"], "cell": [[8.707596, -2.902532, 0.0], [2.902532, 8.707596, 0.0], [2.322026, 1.161013, 21.199068]], "positions": [[10.967389, 4.049855, 16.933049], [5.237016, 4.224257, 17.147591], [5.339317, 7.058849, 17.157858], [2.475056, 1.388331, 17.282634], [11.081201, 1.236322, 17.214067], [12.488961, 5.639437, 19.13145], [6.687449, 5.636893, 19.237676], [9.617103, 2.779516, 19.200033], [3.87035, 2.749383, 19.220186], [3.783107, 5.681286, 19.166084], [0.01657, 0.132119, 0.023347], [8.740691, 0.130067, 0.032985], [8.74365, 3.042353, 0.044676], [5.255389, 4.190637, 21.234621], [2.911667, 5.936641, 0.033899], [1.486769, 1.596054, 2.086963], [10.219841, 1.552471, 2.09088], [10.160035, 4.498838, 2.105246], [4.358286, 4.442168, 2.103703], [7.267865, 1.566101, 2.028328], [2.913984, 2.961569, 4.340326], [2.901404, 5.981035, 4.103196], [11.719609, 5.945357, 4.103775], [8.655758, 0.115642, 4.059616], [8.734309, 2.92719, 4.053638], [4.348232, 7.002554, 14.552641], [9.547617, -0.224653, 14.905303], [8.974686, 3.515089, 14.723124], [11.327259, 1.95953, 14.624759], [4.862442, 3.080007, 14.687257], [9.233401, 1.604868, 12.646199], [2.823848, 2.784377, 12.661799], [10.957274, 3.968453, 12.623679], [4.647225, 5.074666, 12.616872], [12.713421, 6.304378, 12.702705], [11.272137, 1.934794, 10.606119], [4.895545, 3.100399, 10.584856], [4.308591, 7.164167, 10.629148], [9.523531, -0.398159, 10.596783], [8.950592, 3.667071, 10.593367], [4.602777, 5.181767, 8.533205], [1.114448, 0.459348, 8.546647], [9.218192, 1.649164, 8.534153], [2.849711, 2.824491, 8.606401], [11.028822, 3.972001, 8.558253], [9.594643, -0.44562, 6.529608], [9.018214, 3.759881, 6.585848], [2.518504, 4.818334, 6.539791], [4.831568, 3.153064, 6.577759], [4.339056, 7.225303, 6.297031], [5.312174, 1.236404, 16.911911], [10.916028, 7.297078, 17.145738], [8.269765, 1.403153, 17.115037], [8.089984, 4.244796, 17.191576], [8.122353, 7.045112, 17.205461], [6.704026, 2.723945, 19.16212], [9.586068, -0.146317, 19.212502], [6.718846, 8.555958, 19.208814], [9.645732, 5.644031, 19.160971], [6.672303, -0.110373, 19.179872], [5.832384, 3.036336, 0.037075], [5.840178, 5.923804, 0.03716], [2.942213, 0.12729, 0.063563], [11.054786, 7.090977, 21.210926], [5.82368, 0.130363, 0.038597], [7.297645, 4.499241, 2.091835], [7.320562, 7.349397, 2.09122], [4.358041, 1.595314, 2.113355], [7.260149, -1.365553, 2.096638], [4.359093, 7.36859, 2.027038], [8.721501, 5.862326, 4.343594], [5.805799, 0.171971, 4.101052], [5.916241, 3.042039, 4.107787], [5.753519, 5.921591, 4.063863], [2.927932, 0.02398, 4.048005], [7.128517, 1.34939, 14.644589], [6.711009, 5.423628, 14.921998], [3.240338, 0.755064, 14.678545], [8.376533, 7.800205, 14.63261], [10.453544, 5.918066, 14.691977], [6.351031, 7.432524, 12.637629], [8.610058, 5.685078, 12.647577], [5.170444, 1.084223, 12.596668], [7.531952, -0.70607, 12.678157], [6.933211, 3.401008, 12.672274], [5.4774, -0.958871, 10.603675], [10.697641, 6.006251, 10.611583], [7.221149, 1.352624, 10.61537], [6.630493, 5.416227, 10.577815], [3.137802, 0.768898, 10.597954], [7.510398, -0.627763, 8.529484], [6.92425, 3.360772, 8.538033], [6.312219, 7.459453, 8.535782], [8.664573, 5.732686, 8.607723], [5.223737, 1.066904, 8.552135], [6.691632, 5.363162, 6.535817], [3.211509, 0.856009, 6.581739], [5.421275, -0.987363, 6.538883], [10.640811, 6.05324, 6.575485], [7.242866, 1.418148, 6.29425], [12.566833, 5.978709, 15.916869]]}, "relaxed_by_dft_angstrom": {"symbols": ["Ag", "Ag", "Ag", "Ag", "Ag", "Ag", "Ag", "Ag", "Ag", "Ag", "Ag", "Ag", "Ag", "Ag", "Ag", "Ag", "Ag", "Ag", "Ag", "Ag", "Ag", "Ag", "Ag", "Ag", "Ag", "Ag", "Ag", "Ag", "Ag", "Ag", "Ag", "Ag", "Ag", "Ag", "Ag", "Ag", "Ag", "Ag", "Ag", "Ag", "Ag", "Ag", "Ag", "Ag", "Ag", "Ag", "Ag", "Ag", "Ag", "Ag", "Ag", "Ag", "Ag", "Ag", "Ag", "Ag", "Ag", "Ag", "Ag", "Ag", "Ag", "Ag", "Ag", "Ag", "Ag", "Ag", "Ag", "Ag", "Ag", "Ag", "Ag", "Ag", "Ag", "Ag", "Ag", "Ag", "Ag", "Ag", "Ag", "Ag", "Ag", "Ag", "Ag", "Ag", "Ag", "Ag", "Ag", "Ag", "Ag", "Ag", "Ag", "Ag", "Ag", "Ag", "Ag", "Ag", "Ag", "Ag", "Ag", "Ag", "F"], "cell": [[8.707596, -2.902532, 0.0], [2.902532, 8.707596, 0.0], [2.322026, 1.161013, 21.199068]], "positions": [[10.967389, 4.049855, 16.933049], [5.237016, 4.224257, 17.147591], [5.339317, 7.058849, 17.157858], [2.475056, 1.388331, 17.282634], [11.081201, 1.236322, 17.214067], [12.488961, 5.639437, 19.13145], [6.687449, 5.636893, 19.237676], [9.617103, 2.779516, 19.200033], [3.87035, 2.749383, 19.220186], [3.783107, 5.681286, 19.166084], [0.01657, 0.132119, 0.023347], [8.740691, 0.130067, 0.032985], [8.74365, 3.042353, 0.044676], [5.255389, 4.190637, 21.234621], [2.911667, 5.936641, 0.033899], [1.486769, 1.596054, 2.086963], [10.219841, 1.552471, 2.09088], [10.160035, 4.498838, 2.105246], [4.358286, 4.442168, 2.103703], [7.267865, 1.566101, 2.028328], [2.913984, 2.961569, 4.340326], [2.901404, 5.981035, 4.103196], [11.719609, 5.945357, 4.103775], [8.655758, 0.115642, 4.059616], [8.734309, 2.92719, 4.053638], [4.348232, 7.002554, 14.552641], [9.547617, -0.224653, 14.905303], [8.974686, 3.515089, 14.723124], [11.327259, 1.95953, 14.624759], [4.862442, 3.080007, 14.687257], [9.233401, 1.604868, 12.646199], [2.823848, 2.784377, 12.661799], [10.957274, 3.968453, 12.623679], [4.647225, 5.074666, 12.616872], [12.713421, 6.304378, 12.702705], [11.272137, 1.934794, 10.606119], [4.895545, 3.100399, 10.584856], [4.308591, 7.164167, 10.629148], [9.523531, -0.398159, 10.596783], [8.950592, 3.667071, 10.593367], [4.602777, 5.181767, 8.533205], [1.114448, 0.459348, 8.546647], [9.218192, 1.649164, 8.534153], [2.849711, 2.824491, 8.606401], [11.028822, 3.972001, 8.558253], [9.594643, -0.44562, 6.529608], [9.018214, 3.759881, 6.585848], [2.518504, 4.818334, 6.539791], [4.831568, 3.153064, 6.577759], [4.339056, 7.225303, 6.297031], [5.312174, 1.236404, 16.911911], [10.916028, 7.297078, 17.145738], [8.269765, 1.403153, 17.115037], [8.089984, 4.244796, 17.191576], [8.122353, 7.045112, 17.205461], [6.704026, 2.723945, 19.16212], [9.586068, -0.146317, 19.212502], [6.718846, 8.555958, 19.208814], [9.645732, 5.644031, 19.160971], [6.672303, -0.110373, 19.179872], [5.832384, 3.036336, 0.037075], [5.840178, 5.923804, 0.03716], [2.942213, 0.12729, 0.063563], [11.054786, 7.090977, 21.210926], [5.82368, 0.130363, 0.038597], [7.297645, 4.499241, 2.091835], [7.320562, 7.349397, 2.09122], [4.358041, 1.595314, 2.113355], [7.260149, -1.365553, 2.096638], [4.359093, 7.36859, 2.027038], [8.721501, 5.862326, 4.343594], [5.805799, 0.171971, 4.101052], [5.916241, 3.042039, 4.107787], [5.753519, 5.921591, 4.063863], [2.927932, 0.02398, 4.048005], [7.128517, 1.34939, 14.644589], [6.711009, 5.423628, 14.921998], [3.240338, 0.755064, 14.678545], [8.376533, 7.800205, 14.63261], [10.453544, 5.918066, 14.691977], [6.351031, 7.432524, 12.637629], [8.610058, 5.685078, 12.647577], [5.170444, 1.084223, 12.596668], [7.531952, -0.70607, 12.678157], [6.933211, 3.401008, 12.672274], [5.4774, -0.958871, 10.603675], [10.697641, 6.006251, 10.611583], [7.221149, 1.352624, 10.61537], [6.630493, 5.416227, 10.577815], [3.137802, 0.768898, 10.597954], [7.510398, -0.627763, 8.529484], [6.92425, 3.360772, 8.538033], [6.312219, 7.459453, 8.535782], [8.664573, 5.732686, 8.607723], [5.223737, 1.066904, 8.552135], [6.691632, 5.363162, 6.535817], [3.211509, 0.856009, 6.581739], [5.421275, -0.987363, 6.538883], [10.640811, 6.05324, 6.575485], [7.242866, 1.418148, 6.29425], [12.566833, 5.978709, 15.916869]]}}], "run_times": ["r²SCAN equation of state in the DFT code (1 atoms): 14 s on 16 vCPUs (Intel Xeon).", "vibrations with the learned potential PET-OMat (108 atoms): 63 s on 16 vCPUs (Intel Xeon).", "search for sites, and vibrations, with the learned potential PET-OMat, 4 runs (88 to 108 atoms): 185 to 329 s each on 16 vCPUs (AMD EPYC).", "r²SCAN relaxation, 16 runs (88 to 109 atoms): 32 to 788 s each on 16 vCPUs (AMD EPYC, Intel Xeon).", "search for the boundary's structure with the learned potential PET-OMat, 3 runs (88 to 100 atoms): 48 to 56 s each on 16 vCPUs (Intel Xeon)."]}